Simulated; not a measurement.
{"series": "Quadrupole couplings: added H atoms in amorphous InGaZnO₄ of low density (5.24 g/cm³)", "what_changes": "the site", "about": "These values are gathered from the members' own records, and the series may have further members that aren't given here. A pair of members is compared in the methods that have both. The methods disagree on it if two put it in opposite orders, each by more than any stated margin, and it's otherwise too close to tell if one is within that margin. Signs are counted likewise. A percentage is null where the mean size is within the margin. Agreement between methods doesn't show that they're right.", "quantities": [{"quantity": "the size of ²H's C_Q at a hydroxyl's H at charge −1 (with two electrons trapped on metals), in MHz", "methods_and_checks": ["Plane-wave PAW DFT in VASP 6.6.1, with the potentials In_d, Ga_d_GW, Zn, O and H, at 450 eV, in a periodic amorphous cell of about 72 metal atoms, made self-consistent at the one k-point (¼, ¼, ¼). Each run begins with a rough one in PBEsol, which in a charged cell gives a BRMIX warning, as it starts from neutral atoms. Every run is a single point at a structure that r²SCAN relaxed in our DFT code, in a cell that a learned potential had quenched. A defect's structure is a minimum from a search about one site. It needn't be the lowest there, nor its charge the stable one. The cell has one defect for about 100 O, and a uniform background cancels any charge. Its O are matched to the perfect film's by the least movement, which also names any vacant site, and a distance from the defect is from the nearest of that site and its H. r²SCAN and LAK are meta-GGAs, and HSE06 is a screened hybrid. A quadrupole coupling, as NMR sees it, is C_Q = eQV_zz/h, where V_zz is the largest principal value in size of the electric field gradient at the nucleus, with the atoms at rest and no spin. η is that tensor's asymmetry, from 0 to 1, and near 1 the sign of C_Q means little. Q is 2.85783 for ²H, −25.58 for ¹⁷O, 772 for ¹¹⁵In, 107 for ⁷¹Ga and 122 for ⁶⁷Zn, in mb (Pyykkö, Mol. Phys. 116, 1328, 2018), the last good to 8%. The cores are frozen, so their polarisation is left out. The atoms described are any H, any hydroxyl's O, the nearest metal to any H on metal and, where electrons are trapped, the nearby metal or pair of metals whose spheres gain most s electrons in r²SCAN. Beside an H, those must also match the metals that hold the electrons in our DFT code. If that leaves no O or no metal, the most changed one is added, which is that within 4 Å whose 1s level the defect moves most, up or down. In, Ga and Zn count as bonded to O within 2.65, 2.35 and 2.5 Å, and to H within 2.45, 2.2 and 2.25, and H to O within 1.3. Against PySCF's r²SCAN with all electrons in 11 small molecules, the gradients at In, Ga and Zn were on average 10 to 12% too small with the usual potentials, and 2 to 4% with semicore ones, which free the next s and p shells. With either they were about 4% too small at O, and 3% too large at H. In four cells of amorphous InGaZnO₄, semicore potentials raised In's by 10%, Ga's by 9% and Zn's by 4%. No value here is corrected for that. In five defects' cells with the usual potentials, a cutoff of 600 eV or four k-points moved an element's in r²SCAN by under 1% on average. No larger cell was tried, and no second code has repeated a film. Against seven measured couplings of Zn, Ga and O in crystalline oxides and hydroxides, r²SCAN's median miss was 20%, which misses our bar of 15%, LAK's 20% and HSE06's 18%. r²SCAN's were 20 to 26% too small at three Ga, 43% at the one Zn, and up to 17% too large at three O. With semicore potentials, which we tried afterwards, its median miss was 18%. We found none at In or H, or in a film."], "members": [{"note": "Its form is shallow in r²SCAN, and may ionise in a larger cell. Its form leaves a lasting rearrangement of the film. Its form lies over another that a wider search found at its site. Its form is of a sort that in HSE06 is almost never as stable as charge +1, except in Ga-rich films with no In.", "r²SCAN": 0.309, "LAK": 0.309, "HSE06": 0.31}, {"note": "Its form leaves a lasting rearrangement of the film. Its form lies over another that a wider search found at its site. Its form is of a sort that in HSE06 is almost never as stable as charge +1, except in Ga-rich films with no In.", "r²SCAN": 0.301, "LAK": 0.302, "HSE06": 0.303}, {"note": "Its form is of a sort that in HSE06 is almost never as stable as charge +1, except in Ga-rich films with no In. Its form relaxes to another structure in HSE06.", "r²SCAN": 0.299, "LAK": 0.299, "HSE06": 0.301}, {"note": "Its form is of a sort that in HSE06 is almost never as stable as charge +1, except in Ga-rich films with no In.", "r²SCAN": 0.211, "LAK": 0.209, "HSE06": 0.211}, {"note": "Its form leaves a lasting rearrangement of the film. Its form is of a sort that in HSE06 is almost never as stable as charge +1, except in Ga-rich films with no In.", "r²SCAN": 0.282, "LAK": 0.282, "HSE06": 0.284}, {"note": "Its form is shallow in r²SCAN, and may ionise in a larger cell. Its form is of a sort that in HSE06 is almost never as stable as charge +1, except in Ga-rich films with no In. Its form relaxes to another structure in HSE06.", "r²SCAN": 0.252, "LAK": 0.252, "HSE06": 0.254}, {"note": "Its form leaves a lasting rearrangement of the film. Its form is of a sort that in HSE06 is almost never as stable as charge +1, except in Ga-rich films with no In.", "r²SCAN": 0.28, "LAK": 0.28, "HSE06": 0.282}, {"note": "Its form is of a sort that in HSE06 is almost never as stable as charge +1, except in Ga-rich films with no In.", "r²SCAN": 0.295}, {"note": "Its form leaves a lasting rearrangement of the film. Its form is of a sort that in HSE06 is almost never as stable as charge +1, except in Ga-rich films with no In.", "r²SCAN": 0.303, "LAK": 0.304, "HSE06": 0.305}, {"note": "Its form leaves a lasting rearrangement of the film. Its form is of a sort that in HSE06 is almost never as stable as charge +1, except in Ga-rich films with no In.", "r²SCAN": 0.313, "LAK": 0.314, "HSE06": 0.315}, {"note": "Its form is of a sort that in HSE06 is almost never as stable as charge +1, except in Ga-rich films with no In.", "r²SCAN": 0.244, "LAK": 0.244, "HSE06": 0.246}, {"note": "Its form is of a sort that in HSE06 is almost never as stable as charge +1, except in Ga-rich films with no In.", "r²SCAN": 0.234, "LAK": 0.234, "HSE06": 0.235}, {"note": "Its form leaves a lasting rearrangement of the film. Its form is of a sort that in HSE06 is almost never as stable as charge +1, except in Ga-rich films with no In.", "r²SCAN": 0.265, "LAK": 0.265, "HSE06": 0.267}, {"note": "Its form leaves a lasting rearrangement of the film. Its form is of a sort that in HSE06 is almost never as stable as charge +1, except in Ga-rich films with no In.", "r²SCAN": 0.317, "LAK": 0.318, "HSE06": 0.319}, {"note": "Its form is shallow in r²SCAN, and may ionise in a larger cell. Its form leaves a lasting rearrangement of the film. Its form is of a sort that in HSE06 is almost never as stable as charge +1, except in Ga-rich films with no In.", "r²SCAN": 0.271, "LAK": 0.272, "HSE06": 0.272}, {"note": "Its form leaves a lasting rearrangement of the film. Its form is of a sort that in HSE06 is almost never as stable as charge +1, except in Ga-rich films with no In.", "r²SCAN": 0.265, "LAK": 0.265, "HSE06": 0.266}, {"note": "Its form is shallow in r²SCAN, and may ionise in a larger cell. Its form leaves a lasting rearrangement of the film. Its form is of a sort that in HSE06 is almost never as stable as charge +1, except in Ga-rich films with no In.", "r²SCAN": 0.292, "LAK": 0.292, "HSE06": 0.293}, {"note": "Its form is of a sort that in HSE06 is almost never as stable as charge +1, except in Ga-rich films with no In.", "r²SCAN": 0.28, "LAK": 0.281, "HSE06": 0.282}, {"note": "Its form is shallow in r²SCAN, and may ionise in a larger cell. Its form lies over another that a wider search found at its site. Its form is of a sort that in HSE06 is almost never as stable as charge +1, except in Ga-rich films with no In.", "r²SCAN": 0.294, "LAK": 0.294, "HSE06": 0.294}, {"note": "Its form is of a sort that in HSE06 is almost never as stable as charge +1, except in Ga-rich films with no In.", "r²SCAN": 0.168, "LAK": 0.165, "HSE06": 0.168}, {"note": "Its form leaves a lasting rearrangement of the film. Its form is of a sort that in HSE06 is almost never as stable as charge +1, except in Ga-rich films with no In.", "r²SCAN": 0.259, "LAK": 0.259, "HSE06": 0.261}, {"note": "Its form leaves a lasting rearrangement of the film. Its form is of a sort that in HSE06 is almost never as stable as charge +1, except in Ga-rich films with no In.", "r²SCAN": 0.229, "LAK": 0.229, "HSE06": 0.23}, {"note": "Its form leaves a lasting rearrangement of the film. Its form is of a sort that in HSE06 is almost never as stable as charge +1, except in Ga-rich films with no In.", "r²SCAN": 0.19, "LAK": 0.187, "HSE06": 0.19}, {"note": "Its form is shallow in r²SCAN, and may ionise in a larger cell. Its form lies over another that a wider search found at its site. Its form is of a sort that in HSE06 is almost never as stable as charge +1, except in Ga-rich films with no In.", "r²SCAN": 0.184, "LAK": 0.181, "HSE06": 0.184}, {"note": "Its form leaves a lasting rearrangement of the film. Its form is of a sort that in HSE06 is almost never as stable as charge +1, except in Ga-rich films with no In.", "r²SCAN": 0.313, "LAK": 0.314, "HSE06": 0.314}, {"note": "Its form is of a sort that in HSE06 is almost never as stable as charge +1, except in Ga-rich films with no In.", "r²SCAN": 0.201, "LAK": 0.198, "HSE06": 0.201}, {"note": "Its form leaves a lasting rearrangement of the film. Its form is of a sort that in HSE06 is almost never as stable as charge +1, except in Ga-rich films with no In.", "r²SCAN": 0.258, "LAK": 0.257, "HSE06": 0.26}, {"note": "Its form leaves a lasting rearrangement of the film. Its form is of a sort that in HSE06 is almost never as stable as charge +1, except in Ga-rich films with no In.", "r²SCAN": 0.289, "LAK": 0.289, "HSE06": 0.291}, {"note": "Its form leaves a lasting rearrangement of the film. Its form is of a sort that in HSE06 is almost never as stable as charge +1, except in Ga-rich films with no In.", "r²SCAN": 0.295}, {"note": "Its form is shallow in r²SCAN, and may ionise in a larger cell. Its form leaves a lasting rearrangement of the film. Its form is of a sort that in HSE06 is almost never as stable as charge +1, except in Ga-rich films with no In."}, {"note": "Its form leaves a lasting rearrangement of the film. Its form is of a sort that in HSE06 is almost never as stable as charge +1, except in Ga-rich films with no In.", "r²SCAN": 0.269, "LAK": 0.269, "HSE06": 0.272}, {"note": "Its form leaves a lasting rearrangement of the film. Its form is of a sort that in HSE06 is almost never as stable as charge +1, except in Ga-rich films with no In.", "r²SCAN": 0.28, "LAK": 0.28, "HSE06": 0.281}, {"note": "Its form leaves a lasting rearrangement of the film. Its form is of a sort that in HSE06 is almost never as stable as charge +1, except in Ga-rich films with no In.", "r²SCAN": 0.3, "LAK": 0.301, "HSE06": 0.302}, {"note": "Its form is shallow in r²SCAN, and may ionise in a larger cell. Its form leaves a lasting rearrangement of the film. Its form is of a sort that in HSE06 is almost never as stable as charge +1, except in Ga-rich films with no In.", "r²SCAN": 0.197, "LAK": 0.195, "HSE06": 0.197}]}, {"quantity": "the size of ²H's C_Q at a hydroxyl's H at charge +1, in MHz", "methods_and_checks": ["Plane-wave PAW DFT in VASP 6.6.1, with the potentials In_d, Ga_d_GW, Zn, O and H, at 450 eV, in a periodic amorphous cell of about 72 metal atoms, made self-consistent at the one k-point (¼, ¼, ¼). Each run begins with a rough one in PBEsol, which in a charged cell gives a BRMIX warning, as it starts from neutral atoms. Every run is a single point at a structure that r²SCAN relaxed in our DFT code, in a cell that a learned potential had quenched. A defect's structure is a minimum from a search about one site. It needn't be the lowest there, nor its charge the stable one. The cell has one defect for about 100 O, and a uniform background cancels any charge. Its O are matched to the perfect film's by the least movement, which also names any vacant site, and a distance from the defect is from the nearest of that site and its H. r²SCAN and LAK are meta-GGAs, and HSE06 is a screened hybrid. A quadrupole coupling, as NMR sees it, is C_Q = eQV_zz/h, where V_zz is the largest principal value in size of the electric field gradient at the nucleus, with the atoms at rest and no spin. η is that tensor's asymmetry, from 0 to 1, and near 1 the sign of C_Q means little. Q is 2.85783 for ²H, −25.58 for ¹⁷O, 772 for ¹¹⁵In, 107 for ⁷¹Ga and 122 for ⁶⁷Zn, in mb (Pyykkö, Mol. Phys. 116, 1328, 2018), the last good to 8%. The cores are frozen, so their polarisation is left out. The atoms described are any H, any hydroxyl's O, the nearest metal to any H on metal and, where electrons are trapped, the nearby metal or pair of metals whose spheres gain most s electrons in r²SCAN. Beside an H, those must also match the metals that hold the electrons in our DFT code. If that leaves no O or no metal, the most changed one is added, which is that within 4 Å whose 1s level the defect moves most, up or down. In, Ga and Zn count as bonded to O within 2.65, 2.35 and 2.5 Å, and to H within 2.45, 2.2 and 2.25, and H to O within 1.3. Against PySCF's r²SCAN with all electrons in 11 small molecules, the gradients at In, Ga and Zn were on average 10 to 12% too small with the usual potentials, and 2 to 4% with semicore ones, which free the next s and p shells. With either they were about 4% too small at O, and 3% too large at H. In four cells of amorphous InGaZnO₄, semicore potentials raised In's by 10%, Ga's by 9% and Zn's by 4%. No value here is corrected for that. In five defects' cells with the usual potentials, a cutoff of 600 eV or four k-points moved an element's in r²SCAN by under 1% on average. No larger cell was tried, and no second code has repeated a film. Against seven measured couplings of Zn, Ga and O in crystalline oxides and hydroxides, r²SCAN's median miss was 20%, which misses our bar of 15%, LAK's 20% and HSE06's 18%. r²SCAN's were 20 to 26% too small at three Ga, 43% at the one Zn, and up to 17% too large at three O. With semicore potentials, which we tried afterwards, its median miss was 18%. We found none at In or H, or in a film."], "members": [{"note": "Its form leaves a lasting rearrangement of the film. Its form lies over another that a wider search found at its site.", "r²SCAN": 0.26, "LAK": 0.259, "HSE06": 0.261}, {"note": "Its form leaves a lasting rearrangement of the film.", "r²SCAN": 0.295, "LAK": 0.295}, {"r²SCAN": 0.274, "LAK": 0.274, "HSE06": 0.275}, {"note": "Its form lies over another that a wider search found at its site.", "r²SCAN": 0.243, "LAK": 0.242, "HSE06": 0.244}, {"note": "Its form leaves a lasting rearrangement of the film.", "r²SCAN": 0.225, "LAK": 0.224, "HSE06": 0.227}, {"r²SCAN": 0.293, "LAK": 0.292, "HSE06": 0.294}, {"r²SCAN": 0.233, "LAK": 0.232, "HSE06": 0.234}, {"r²SCAN": 0.286, "LAK": 0.287, "HSE06": 0.288}, {"r²SCAN": 0.239, "LAK": 0.239, "HSE06": 0.24}, {"r²SCAN": 0.304, "LAK": 0.304, "HSE06": 0.305}, {"note": "Its form lies over another that a wider search found at its site.", "r²SCAN": 0.295, "LAK": 0.295}, {"note": "Its form leaves a lasting rearrangement of the film.", "r²SCAN": 0.277, "LAK": 0.277, "HSE06": 0.278}, {"r²SCAN": 0.183, "LAK": 0.181, "HSE06": 0.183}, {"note": "Its form relaxes to another structure in HSE06.", "LAK": 0.299, "HSE06": 0.299}, {"note": "Its form leaves a lasting rearrangement of the film.", "r²SCAN": 0.284, "LAK": 0.284, "HSE06": 0.285}, {"note": "Its form leaves a lasting rearrangement of the film.", "r²SCAN": 0.282, "LAK": 0.282, "HSE06": 0.284}, {"r²SCAN": 0.289, "LAK": 0.29, "HSE06": 0.29}, {"r²SCAN": 0.274, "LAK": 0.274, "HSE06": 0.276}, {"r²SCAN": 0.279, "LAK": 0.28, "HSE06": 0.28}, {"r²SCAN": 0.274, "LAK": 0.273, "HSE06": 0.276}, {"note": "Its form leaves a lasting rearrangement of the film. Its form lies over another that a wider search found at its site.", "r²SCAN": 0.272, "LAK": 0.271, "HSE06": 0.273}, {"note": "Its form leaves a lasting rearrangement of the film.", "r²SCAN": 0.239, "LAK": 0.238, "HSE06": 0.24}, {"r²SCAN": 0.288, "LAK": 0.288, "HSE06": 0.289}, {"r²SCAN": 0.279, "LAK": 0.28, "HSE06": 0.281}, {"r²SCAN": 0.279, "LAK": 0.279, "HSE06": 0.281}, {"r²SCAN": 0.301, "LAK": 0.302, "HSE06": 0.303}, {"r²SCAN": 0.226, "LAK": 0.225, "HSE06": 0.226}, {"r²SCAN": 0.198, "LAK": 0.196, "HSE06": 0.198}, {"r²SCAN": 0.244, "LAK": 0.243, "HSE06": 0.245}, {"r²SCAN": 0.272, "LAK": 0.272, "HSE06": 0.273}, {"r²SCAN": 0.237, "LAK": 0.236, "HSE06": 0.238}, {"note": "Its form lies over another that a wider search found at its site.", "r²SCAN": 0.301, "LAK": 0.302, "HSE06": 0.302}, {"note": "Its form leaves a lasting rearrangement of the film.", "r²SCAN": 0.289, "LAK": 0.29, "HSE06": 0.291}, {"note": "Its form lies over another that a wider search found at its site.", "r²SCAN": 0.233, "LAK": 0.232, "HSE06": 0.234}, {"r²SCAN": 0.202, "LAK": 0.201, "HSE06": 0.202}, {"note": "Its form lies over another that a wider search found at its site.", "r²SCAN": 0.301, "LAK": 0.302, "HSE06": 0.303}]}, {"quantity": "the size of ²H's C_Q at an H on metal at charge −1, in MHz", "methods_and_checks": ["Plane-wave PAW DFT in VASP 6.6.1, with the potentials In_d, Ga_d_GW, Zn, O and H, at 450 eV, in a periodic amorphous cell of about 72 metal atoms, made self-consistent at the one k-point (¼, ¼, ¼). Each run begins with a rough one in PBEsol, which in a charged cell gives a BRMIX warning, as it starts from neutral atoms. Every run is a single point at a structure that r²SCAN relaxed in our DFT code, in a cell that a learned potential had quenched. A defect's structure is a minimum from a search about one site. It needn't be the lowest there, nor its charge the stable one. The cell has one defect for about 100 O, and a uniform background cancels any charge. Its O are matched to the perfect film's by the least movement, which also names any vacant site, and a distance from the defect is from the nearest of that site and its H. r²SCAN and LAK are meta-GGAs, and HSE06 is a screened hybrid. A quadrupole coupling, as NMR sees it, is C_Q = eQV_zz/h, where V_zz is the largest principal value in size of the electric field gradient at the nucleus, with the atoms at rest and no spin. η is that tensor's asymmetry, from 0 to 1, and near 1 the sign of C_Q means little. Q is 2.85783 for ²H, −25.58 for ¹⁷O, 772 for ¹¹⁵In, 107 for ⁷¹Ga and 122 for ⁶⁷Zn, in mb (Pyykkö, Mol. Phys. 116, 1328, 2018), the last good to 8%. The cores are frozen, so their polarisation is left out. The atoms described are any H, any hydroxyl's O, the nearest metal to any H on metal and, where electrons are trapped, the nearby metal or pair of metals whose spheres gain most s electrons in r²SCAN. Beside an H, those must also match the metals that hold the electrons in our DFT code. If that leaves no O or no metal, the most changed one is added, which is that within 4 Å whose 1s level the defect moves most, up or down. In, Ga and Zn count as bonded to O within 2.65, 2.35 and 2.5 Å, and to H within 2.45, 2.2 and 2.25, and H to O within 1.3. Against PySCF's r²SCAN with all electrons in 11 small molecules, the gradients at In, Ga and Zn were on average 10 to 12% too small with the usual potentials, and 2 to 4% with semicore ones, which free the next s and p shells. With either they were about 4% too small at O, and 3% too large at H. In four cells of amorphous InGaZnO₄, semicore potentials raised In's by 10%, Ga's by 9% and Zn's by 4%. No value here is corrected for that. In five defects' cells with the usual potentials, a cutoff of 600 eV or four k-points moved an element's in r²SCAN by under 1% on average. No larger cell was tried, and no second code has repeated a film. Against seven measured couplings of Zn, Ga and O in crystalline oxides and hydroxides, r²SCAN's median miss was 20%, which misses our bar of 15%, LAK's 20% and HSE06's 18%. r²SCAN's were 20 to 26% too small at three Ga, 43% at the one Zn, and up to 17% too large at three O. With semicore potentials, which we tried afterwards, its median miss was 18%. We found none at In or H, or in a film."], "members": [{"note": "Its form leaves a lasting rearrangement of the film. Its form is of a sort that usually isn't the lowest at this charge.", "r²SCAN": 0.08, "LAK": 0.083, "HSE06": 0.084}, {"note": "Its form is of a sort that usually isn't the lowest at this charge.", "r²SCAN": 0.075, "LAK": 0.078, "HSE06": 0.076}, {"note": "Its form leaves a lasting rearrangement of the film. Its form is of a sort that usually isn't the lowest at this charge.", "r²SCAN": 0.06, "LAK": 0.062, "HSE06": 0.061}, {"note": "Its form is of a sort that usually isn't the lowest at this charge.", "r²SCAN": 0.079, "LAK": 0.081, "HSE06": 0.081}, {"note": "Its form is of a sort that usually isn't the lowest at this charge.", "r²SCAN": 0.087, "LAK": 0.089, "HSE06": 0.091}, {"note": "Its form is of a sort that usually isn't the lowest at this charge.", "r²SCAN": 0.069, "LAK": 0.071, "HSE06": 0.071}, {"note": "Its form is of a sort that usually isn't the lowest at this charge.", "r²SCAN": 0.076, "LAK": 0.078, "HSE06": 0.076}, {"note": "Its form is of a sort that usually isn't the lowest at this charge.", "r²SCAN": 0.063, "LAK": 0.065, "HSE06": 0.065}, {"note": "Its form leaves a lasting rearrangement of the film. Its form is of a sort that usually isn't the lowest at this charge.", "r²SCAN": 0.062, "LAK": 0.064, "HSE06": 0.066}, {"note": "Its form is of a sort that usually isn't the lowest at this charge.", "r²SCAN": 0.058, "LAK": 0.061, "HSE06": 0.058}, {"note": "Its form is of a sort that usually isn't the lowest at this charge.", "r²SCAN": 0.053, "LAK": 0.055, "HSE06": 0.055}, {"note": "Its form leaves a lasting rearrangement of the film. Its form is of a sort that usually isn't the lowest at this charge.", "r²SCAN": 0.058, "LAK": 0.06, "HSE06": 0.059}, {"note": "Its form leaves a lasting rearrangement of the film. Its form is of a sort that usually isn't the lowest at this charge.", "r²SCAN": 0.028, "LAK": 0.029, "HSE06": 0.03}, {"note": "Its form is of a sort that usually isn't the lowest at this charge.", "r²SCAN": 0.056, "LAK": 0.058, "HSE06": 0.057}, {"note": "Its form leaves a lasting rearrangement of the film. Its form is of a sort that usually isn't the lowest at this charge.", "r²SCAN": 0.037, "LAK": 0.038, "HSE06": 0.038}, {"note": "Its form is of a sort that usually isn't the lowest at this charge.", "r²SCAN": 0.05, "LAK": 0.052, "HSE06": 0.05}, {"note": "Its form is of a sort that usually isn't the lowest at this charge.", "r²SCAN": 0.078, "LAK": 0.081, "HSE06": 0.078}, {"note": "Its form is of a sort that usually isn't the lowest at this charge.", "r²SCAN": 0.08, "LAK": 0.083, "HSE06": 0.082}, {"note": "Its form is of a sort that usually isn't the lowest at this charge.", "LAK": 0.049}, {"note": "Its form is of a sort that usually isn't the lowest at this charge.", "r²SCAN": 0.061, "LAK": 0.064, "HSE06": 0.063}, {"note": "Its form is of a sort that usually isn't the lowest at this charge.", "r²SCAN": 0.04, "LAK": 0.041, "HSE06": 0.041}, {"note": "Its form is of a sort that usually isn't the lowest at this charge.", "r²SCAN": 0.077, "LAK": 0.081, "HSE06": 0.078}, {"note": "Its form is of a sort that usually isn't the lowest at this charge.", "r²SCAN": 0.053, "LAK": 0.056, "HSE06": 0.054}, {"note": "Its form is of a sort that usually isn't the lowest at this charge.", "r²SCAN": 0.067, "LAK": 0.069, "HSE06": 0.067}, {"note": "Its form leaves a lasting rearrangement of the film. Its form is of a sort that usually isn't the lowest at this charge. Its form relaxes to another structure in HSE06.", "r²SCAN": 0.064, "LAK": 0.066, "HSE06": 0.067}, {"note": "Its form leaves a lasting rearrangement of the film. Its form is of a sort that usually isn't the lowest at this charge."}, {"note": "Its form is of a sort that usually isn't the lowest at this charge.", "r²SCAN": 0.037, "LAK": 0.038, "HSE06": 0.038}, {"note": "Its form leaves a lasting rearrangement of the film. Its form is of a sort that usually isn't the lowest at this charge.", "r²SCAN": 0.057, "LAK": 0.059, "HSE06": 0.059}, {"note": "Its form is of a sort that usually isn't the lowest at this charge.", "r²SCAN": 0.056, "LAK": 0.059, "HSE06": 0.058}, {"note": "Its form is of a sort that usually isn't the lowest at this charge.", "r²SCAN": 0.06, "LAK": 0.062, "HSE06": 0.061}, {"note": "Its form is of a sort that usually isn't the lowest at this charge.", "r²SCAN": 0.057, "LAK": 0.06, "HSE06": 0.057}, {"note": "Its form is of a sort that usually isn't the lowest at this charge.", "r²SCAN": 0.032, "LAK": 0.034, "HSE06": 0.033}]}, {"quantity": "the size of ¹¹⁵In's C_Q at the most changed metal within 4 Å at charge +1, in MHz", "methods_and_checks": ["Plane-wave PAW DFT in VASP 6.6.1, with the potentials In_d, Ga_d_GW, Zn, O and H, at 450 eV, in a periodic amorphous cell of about 72 metal atoms, made self-consistent at the one k-point (¼, ¼, ¼). Each run begins with a rough one in PBEsol, which in a charged cell gives a BRMIX warning, as it starts from neutral atoms. Every run is a single point at a structure that r²SCAN relaxed in our DFT code, in a cell that a learned potential had quenched. A defect's structure is a minimum from a search about one site. It needn't be the lowest there, nor its charge the stable one. The cell has one defect for about 100 O, and a uniform background cancels any charge. Its O are matched to the perfect film's by the least movement, which also names any vacant site, and a distance from the defect is from the nearest of that site and its H. r²SCAN and LAK are meta-GGAs, and HSE06 is a screened hybrid. A quadrupole coupling, as NMR sees it, is C_Q = eQV_zz/h, where V_zz is the largest principal value in size of the electric field gradient at the nucleus, with the atoms at rest and no spin. η is that tensor's asymmetry, from 0 to 1, and near 1 the sign of C_Q means little. Q is 2.85783 for ²H, −25.58 for ¹⁷O, 772 for ¹¹⁵In, 107 for ⁷¹Ga and 122 for ⁶⁷Zn, in mb (Pyykkö, Mol. Phys. 116, 1328, 2018), the last good to 8%. The cores are frozen, so their polarisation is left out. The atoms described are any H, any hydroxyl's O, the nearest metal to any H on metal and, where electrons are trapped, the nearby metal or pair of metals whose spheres gain most s electrons in r²SCAN. Beside an H, those must also match the metals that hold the electrons in our DFT code. If that leaves no O or no metal, the most changed one is added, which is that within 4 Å whose 1s level the defect moves most, up or down. In, Ga and Zn count as bonded to O within 2.65, 2.35 and 2.5 Å, and to H within 2.45, 2.2 and 2.25, and H to O within 1.3. Against PySCF's r²SCAN with all electrons in 11 small molecules, the gradients at In, Ga and Zn were on average 10 to 12% too small with the usual potentials, and 2 to 4% with semicore ones, which free the next s and p shells. With either they were about 4% too small at O, and 3% too large at H. In four cells of amorphous InGaZnO₄, semicore potentials raised In's by 10%, Ga's by 9% and Zn's by 4%. No value here is corrected for that. In five defects' cells with the usual potentials, a cutoff of 600 eV or four k-points moved an element's in r²SCAN by under 1% on average. No larger cell was tried, and no second code has repeated a film. Against seven measured couplings of Zn, Ga and O in crystalline oxides and hydroxides, r²SCAN's median miss was 20%, which misses our bar of 15%, LAK's 20% and HSE06's 18%. r²SCAN's were 20 to 26% too small at three Ga, 43% at the one Zn, and up to 17% too large at three O. With semicore potentials, which we tried afterwards, its median miss was 18%. We found none at In or H, or in a film."], "members": [{"member": "cell 1, site 110, In 12 (5 O)", "note": "Its form leaves a lasting rearrangement of the film. Its form lies over another that a wider search found at its site.", "r²SCAN": 243.0, "LAK": 238.0, "HSE06": 256.0}, {"member": "cell 1, site 128, from a later search, In 13 (5 O)", "note": "Its form leaves a lasting rearrangement of the film.", "r²SCAN": 358.0, "LAK": 351.0, "HSE06": 378.0}, {"member": "cell 1, site 167, In 22 (5 O)", "r²SCAN": 230.0, "LAK": 227.0, "HSE06": 245.0}, {"member": "cell 4, site 124, In 12 (5 O)", "note": "Its form leaves a lasting rearrangement of the film.", "r²SCAN": 147.0, "LAK": 146.0, "HSE06": 157.0}, {"member": "cell 5, site 151, In 12 (6 O)", "note": "Its form leaves a lasting rearrangement of the film. Its form lies over another that a wider search found at its site.", "r²SCAN": 242.0, "LAK": 240.0, "HSE06": 254.0}, {"member": "cell 6, site 94, In 6 (5 O)", "r²SCAN": 250.0, "LAK": 247.0, "HSE06": 265.0}, {"member": "cell 7, site 163, In 8 (4 O)", "r²SCAN": 255.0, "LAK": 253.0, "HSE06": 271.0}], "agreement": {"margin": 2.0, "all methods": {"on_each_member's_sign": {"agree": 7, "disagree": 0}, "on_each_pair's_order": {"agree": 20, "disagree": 0, "too_close_to_tell": 1}}, "LAK against r²SCAN": {"on_each_member's_sign": {"agree": 7, "disagree": 0}, "on_each_pair's_order": {"agree": 20, "disagree": 0, "too_close_to_tell": 1}, "mean_difference": -3.29, "mean_absolute_difference_as_percent_of_the_mean_size": 1.3, "mean_absolute_difference_in_changes_between_members_as_percent_of_their_mean_size": 3.6}, "HSE06 against r²SCAN": {"on_each_member's_sign": {"agree": 7, "disagree": 0}, "on_each_pair's_order": {"agree": 20, "disagree": 0, "too_close_to_tell": 1}, "mean_difference": 14.4, "mean_absolute_difference_as_percent_of_the_mean_size": 5.9, "mean_absolute_difference_in_changes_between_members_as_percent_of_their_mean_size": 5.8}}}, {"quantity": "the size of ¹¹⁵In's C_Q at a metal with a share of the trapped electrons at charge −1 (with two electrons trapped on metals), in MHz", "methods_and_checks": ["Plane-wave PAW DFT in VASP 6.6.1, with the potentials In_d, Ga_d_GW, Zn, O and H, at 450 eV, in a periodic amorphous cell of about 72 metal atoms, made self-consistent at the one k-point (¼, ¼, ¼). Each run begins with a rough one in PBEsol, which in a charged cell gives a BRMIX warning, as it starts from neutral atoms. Every run is a single point at a structure that r²SCAN relaxed in our DFT code, in a cell that a learned potential had quenched. A defect's structure is a minimum from a search about one site. It needn't be the lowest there, nor its charge the stable one. The cell has one defect for about 100 O, and a uniform background cancels any charge. Its O are matched to the perfect film's by the least movement, which also names any vacant site, and a distance from the defect is from the nearest of that site and its H. r²SCAN and LAK are meta-GGAs, and HSE06 is a screened hybrid. A quadrupole coupling, as NMR sees it, is C_Q = eQV_zz/h, where V_zz is the largest principal value in size of the electric field gradient at the nucleus, with the atoms at rest and no spin. η is that tensor's asymmetry, from 0 to 1, and near 1 the sign of C_Q means little. Q is 2.85783 for ²H, −25.58 for ¹⁷O, 772 for ¹¹⁵In, 107 for ⁷¹Ga and 122 for ⁶⁷Zn, in mb (Pyykkö, Mol. Phys. 116, 1328, 2018), the last good to 8%. The cores are frozen, so their polarisation is left out. The atoms described are any H, any hydroxyl's O, the nearest metal to any H on metal and, where electrons are trapped, the nearby metal or pair of metals whose spheres gain most s electrons in r²SCAN. Beside an H, those must also match the metals that hold the electrons in our DFT code. If that leaves no O or no metal, the most changed one is added, which is that within 4 Å whose 1s level the defect moves most, up or down. In, Ga and Zn count as bonded to O within 2.65, 2.35 and 2.5 Å, and to H within 2.45, 2.2 and 2.25, and H to O within 1.3. Against PySCF's r²SCAN with all electrons in 11 small molecules, the gradients at In, Ga and Zn were on average 10 to 12% too small with the usual potentials, and 2 to 4% with semicore ones, which free the next s and p shells. With either they were about 4% too small at O, and 3% too large at H. In four cells of amorphous InGaZnO₄, semicore potentials raised In's by 10%, Ga's by 9% and Zn's by 4%. No value here is corrected for that. In five defects' cells with the usual potentials, a cutoff of 600 eV or four k-points moved an element's in r²SCAN by under 1% on average. No larger cell was tried, and no second code has repeated a film. Against seven measured couplings of Zn, Ga and O in crystalline oxides and hydroxides, r²SCAN's median miss was 20%, which misses our bar of 15%, LAK's 20% and HSE06's 18%. r²SCAN's were 20 to 26% too small at three Ga, 43% at the one Zn, and up to 17% too large at three O. With semicore potentials, which we tried afterwards, its median miss was 18%. We found none at In or H, or in a film."], "members": [{"member": "cell 1, site 110, In 14 (3 O)", "note": "Its form is shallow in r²SCAN, and may ionise in a larger cell. Its form leaves a lasting rearrangement of the film. Its form lies over another that a wider search found at its site. Its form is of a sort that in HSE06 is almost never as stable as charge +1, except in Ga-rich films with no In.", "r²SCAN": 314.0, "LAK": 314.0, "HSE06": 336.0}, {"member": "cell 1, site 125, In 2 (4 O)", "note": "Its form leaves a lasting rearrangement of the film. Its form lies over another that a wider search found at its site. Its form is of a sort that in HSE06 is almost never as stable as charge +1, except in Ga-rich films with no In.", "r²SCAN": 247.0, "LAK": 258.0, "HSE06": 265.0}, {"member": "cell 1, site 125, from a search of the whole cell, In 2 (4 O)", "note": "Its form is of a sort that in HSE06 is almost never as stable as charge +1, except in Ga-rich films with no In. Its form relaxes to another structure in HSE06.", "r²SCAN": 366.0, "LAK": 373.0}, {"member": "cell 1, site 125, from a search of the whole cell, In 5 (5 O)", "note": "Its form is of a sort that in HSE06 is almost never as stable as charge +1, except in Ga-rich films with no In. Its form relaxes to another structure in HSE06.", "r²SCAN": 200.0, "LAK": 212.0, "HSE06": 211.0}, {"member": "cell 1, site 128, In 12 (4 O)", "note": "Its form is of a sort that in HSE06 is almost never as stable as charge +1, except in Ga-rich films with no In.", "r²SCAN": 153.0, "LAK": 162.0, "HSE06": 167.0}, {"member": "cell 1, site 128, In 3 (3 O)", "note": "Its form is of a sort that in HSE06 is almost never as stable as charge +1, except in Ga-rich films with no In.", "r²SCAN": 256.0, "LAK": 265.0, "HSE06": 273.0}, {"member": "cell 1, site 167, In 3 (3 O)", "note": "Its form leaves a lasting rearrangement of the film. Its form is of a sort that in HSE06 is almost never as stable as charge +1, except in Ga-rich films with no In.", "r²SCAN": 185.0, "LAK": 184.0, "HSE06": 190.0}, {"member": "cell 2, site 101, In 20 (3 O)", "note": "Its form is shallow in r²SCAN, and may ionise in a larger cell. Its form is of a sort that in HSE06 is almost never as stable as charge +1, except in Ga-rich films with no In. Its form relaxes to another structure in HSE06.", "r²SCAN": 365.0, "HSE06": 393.0}, {"member": "cell 2, site 117, In 8 (4 O)", "note": "Its form leaves a lasting rearrangement of the film. Its form is of a sort that in HSE06 is almost never as stable as charge +1, except in Ga-rich films with no In.", "r²SCAN": 456.0, "LAK": 461.0, "HSE06": 481.0}, {"member": "cell 2, site 87, In 0 (4 O)", "note": "Its form is of a sort that in HSE06 is almost never as stable as charge +1, except in Ga-rich films with no In.", "r²SCAN": 123.0, "LAK": 124.0, "HSE06": 128.0}, {"member": "cell 2, site 87, In 1 (4 O)", "note": "Its form is of a sort that in HSE06 is almost never as stable as charge +1, except in Ga-rich films with no In.", "r²SCAN": 378.0, "LAK": 391.0, "HSE06": 398.0}, {"member": "cell 2, site 98, In 16 (3 O)", "note": "Its form leaves a lasting rearrangement of the film. Its form is of a sort that in HSE06 is almost never as stable as charge +1, except in Ga-rich films with no In.", "r²SCAN": 424.0, "LAK": 432.0, "HSE06": 452.0}, {"member": "cell 2, site 98, In 17 (5 O)", "note": "Its form leaves a lasting rearrangement of the film. Its form is of a sort that in HSE06 is almost never as stable as charge +1, except in Ga-rich films with no In.", "r²SCAN": 249.0, "LAK": 253.0, "HSE06": 265.0}, {"member": "cell 3, site 144, In 19 (3 O)", "note": "Its form is of a sort that in HSE06 is almost never as stable as charge +1, except in Ga-rich films with no In.", "r²SCAN": 373.0, "LAK": 376.0, "HSE06": 401.0}, {"member": "cell 3, site 144, In 20 (4 O)", "note": "Its form is of a sort that in HSE06 is almost never as stable as charge +1, except in Ga-rich films with no In.", "r²SCAN": 226.0, "LAK": 233.0, "HSE06": 244.0}, {"member": "cell 3, site 156, In 19 (3 O)", "note": "Its form is of a sort that in HSE06 is almost never as stable as charge +1, except in Ga-rich films with no In.", "r²SCAN": 402.0, "LAK": 398.0, "HSE06": 421.0}, {"member": "cell 3, site 79, In 1 (3 O)", "note": "Its form leaves a lasting rearrangement of the film. Its form is of a sort that in HSE06 is almost never as stable as charge +1, except in Ga-rich films with no In.", "r²SCAN": 210.0, "LAK": 207.0, "HSE06": 213.0}, {"member": "cell 4, site 124, In 13 (4 O)", "note": "Its form leaves a lasting rearrangement of the film. Its form is of a sort that in HSE06 is almost never as stable as charge +1, except in Ga-rich films with no In.", "r²SCAN": 274.0, "LAK": 286.0, "HSE06": 298.0}, {"member": "cell 4, site 157, In 14 (4 O)", "note": "Its form is shallow in r²SCAN, and may ionise in a larger cell. Its form leaves a lasting rearrangement of the film. Its form is of a sort that in HSE06 is almost never as stable as charge +1, except in Ga-rich films with no In.", "r²SCAN": 278.0, "LAK": 281.0, "HSE06": 294.0}, {"member": "cell 4, site 95, In 23 (3 O)", "note": "Its form is shallow in r²SCAN, and may ionise in a larger cell. Its form leaves a lasting rearrangement of the film. Its form is of a sort that in HSE06 is almost never as stable as charge +1, except in Ga-rich films with no In.", "r²SCAN": 295.0, "LAK": 302.0, "HSE06": 315.0}, {"member": "cell 5, site 109, In 1 (3 O)", "note": "Its form is of a sort that in HSE06 is almost never as stable as charge +1, except in Ga-rich films with no In.", "r²SCAN": 479.0, "LAK": 473.0, "HSE06": 497.0}, {"member": "cell 5, site 151, In 8 (3 O)", "note": "Its form is shallow in r²SCAN, and may ionise in a larger cell. Its form lies over another that a wider search found at its site. Its form is of a sort that in HSE06 is almost never as stable as charge +1, except in Ga-rich films with no In.", "r²SCAN": 111.0, "LAK": 103.0, "HSE06": 110.0}, {"member": "cell 5, site 92, In 14 (3 O)", "note": "Its form is of a sort that in HSE06 is almost never as stable as charge +1, except in Ga-rich films with no In.", "r²SCAN": 329.0, "LAK": 334.0, "HSE06": 351.0}, {"member": "cell 5, site 98, In 0 (3 O)", "note": "Its form leaves a lasting rearrangement of the film. Its form is of a sort that in HSE06 is almost never as stable as charge +1, except in Ga-rich films with no In.", "r²SCAN": 253.0, "LAK": 260.0, "HSE06": 272.0}, {"member": "cell 6, site 143, In 2 (3 O)", "note": "Its form leaves a lasting rearrangement of the film. Its form is of a sort that in HSE06 is almost never as stable as charge +1, except in Ga-rich films with no In.", "r²SCAN": 346.0, "LAK": 348.0, "HSE06": 370.0}, {"member": "cell 6, site 159, In 17 (3 O)", "note": "Its form leaves a lasting rearrangement of the film. Its form is of a sort that in HSE06 is almost never as stable as charge +1, except in Ga-rich films with no In.", "r²SCAN": 431.0, "LAK": 444.0, "HSE06": 457.0}, {"member": "cell 6, site 162, In 1 (2 O)", "note": "Its form is shallow in r²SCAN, and may ionise in a larger cell. Its form lies over another that a wider search found at its site. Its form is of a sort that in HSE06 is almost never as stable as charge +1, except in Ga-rich films with no In.", "r²SCAN": 357.0, "LAK": 348.0, "HSE06": 365.0}, {"member": "cell 7, site 102, In 8 (3 O)", "note": "Its form leaves a lasting rearrangement of the film. Its form is of a sort that in HSE06 is almost never as stable as charge +1, except in Ga-rich films with no In.", "r²SCAN": 335.0, "LAK": 346.0, "HSE06": 358.0}, {"note": "Its form leaves a lasting rearrangement of the film. Its form is of a sort that in HSE06 is almost never as stable as charge +1, except in Ga-rich films with no In.", "r²SCAN": 374.0, "LAK": 384.0, "HSE06": 397.0}, {"note": "Its form leaves a lasting rearrangement of the film. Its form is of a sort that in HSE06 is almost never as stable as charge +1, except in Ga-rich films with no In.", "r²SCAN": 227.0, "LAK": 223.0, "HSE06": 236.0}, {"member": "cell 7, site 163, In 6 (3 O)", "note": "Its form leaves a lasting rearrangement of the film. Its form is of a sort that in HSE06 is almost never as stable as charge +1, except in Ga-rich films with no In.", "r²SCAN": 302.0, "LAK": 299.0}, {"member": "cell 7, site 163, In 8 (3 O)", "note": "Its form leaves a lasting rearrangement of the film. Its form is of a sort that in HSE06 is almost never as stable as charge +1, except in Ga-rich films with no In.", "r²SCAN": 371.0, "LAK": 379.0, "HSE06": 394.0}, {"member": "cell 7, site 77, In 6 (4 O)", "note": "Its form is shallow in r²SCAN, and may ionise in a larger cell. Its form leaves a lasting rearrangement of the film. Its form is of a sort that in HSE06 is almost never as stable as charge +1, except in Ga-rich films with no In."}, {"member": "cell 7, site 77, In 9 (4 O)", "note": "Its form is shallow in r²SCAN, and may ionise in a larger cell. Its form leaves a lasting rearrangement of the film. Its form is of a sort that in HSE06 is almost never as stable as charge +1, except in Ga-rich films with no In."}, {"member": "cell 8, site 117, In 19 (4 O)", "note": "Its form leaves a lasting rearrangement of the film. Its form is of a sort that in HSE06 is almost never as stable as charge +1, except in Ga-rich films with no In.", "r²SCAN": 290.0, "HSE06": 314.0}, {"member": "cell 8, site 75, In 2 (4 O)", "note": "Its form leaves a lasting rearrangement of the film. Its form is of a sort that in HSE06 is almost never as stable as charge +1, except in Ga-rich films with no In.", "r²SCAN": 307.0, "LAK": 315.0, "HSE06": 333.0}, {"member": "cell 8, site 78, In 19 (3 O)", "note": "Its form is shallow in r²SCAN, and may ionise in a larger cell. Its form leaves a lasting rearrangement of the film. Its form is of a sort that in HSE06 is almost never as stable as charge +1, except in Ga-rich films with no In.", "r²SCAN": 299.0, "LAK": 299.0, "HSE06": 317.0}]}, {"quantity": "the size of ¹⁷O's C_Q at a hydroxyl's O at charge −1 (with two electrons trapped on metals), in MHz", "methods_and_checks": ["Plane-wave PAW DFT in VASP 6.6.1, with the potentials In_d, Ga_d_GW, Zn, O and H, at 450 eV, in a periodic amorphous cell of about 72 metal atoms, made self-consistent at the one k-point (¼, ¼, ¼). Each run begins with a rough one in PBEsol, which in a charged cell gives a BRMIX warning, as it starts from neutral atoms. Every run is a single point at a structure that r²SCAN relaxed in our DFT code, in a cell that a learned potential had quenched. A defect's structure is a minimum from a search about one site. It needn't be the lowest there, nor its charge the stable one. The cell has one defect for about 100 O, and a uniform background cancels any charge. Its O are matched to the perfect film's by the least movement, which also names any vacant site, and a distance from the defect is from the nearest of that site and its H. r²SCAN and LAK are meta-GGAs, and HSE06 is a screened hybrid. A quadrupole coupling, as NMR sees it, is C_Q = eQV_zz/h, where V_zz is the largest principal value in size of the electric field gradient at the nucleus, with the atoms at rest and no spin. η is that tensor's asymmetry, from 0 to 1, and near 1 the sign of C_Q means little. Q is 2.85783 for ²H, −25.58 for ¹⁷O, 772 for ¹¹⁵In, 107 for ⁷¹Ga and 122 for ⁶⁷Zn, in mb (Pyykkö, Mol. Phys. 116, 1328, 2018), the last good to 8%. The cores are frozen, so their polarisation is left out. The atoms described are any H, any hydroxyl's O, the nearest metal to any H on metal and, where electrons are trapped, the nearby metal or pair of metals whose spheres gain most s electrons in r²SCAN. Beside an H, those must also match the metals that hold the electrons in our DFT code. If that leaves no O or no metal, the most changed one is added, which is that within 4 Å whose 1s level the defect moves most, up or down. In, Ga and Zn count as bonded to O within 2.65, 2.35 and 2.5 Å, and to H within 2.45, 2.2 and 2.25, and H to O within 1.3. Against PySCF's r²SCAN with all electrons in 11 small molecules, the gradients at In, Ga and Zn were on average 10 to 12% too small with the usual potentials, and 2 to 4% with semicore ones, which free the next s and p shells. With either they were about 4% too small at O, and 3% too large at H. In four cells of amorphous InGaZnO₄, semicore potentials raised In's by 10%, Ga's by 9% and Zn's by 4%. No value here is corrected for that. In five defects' cells with the usual potentials, a cutoff of 600 eV or four k-points moved an element's in r²SCAN by under 1% on average. No larger cell was tried, and no second code has repeated a film. Against seven measured couplings of Zn, Ga and O in crystalline oxides and hydroxides, r²SCAN's median miss was 20%, which misses our bar of 15%, LAK's 20% and HSE06's 18%. r²SCAN's were 20 to 26% too small at three Ga, 43% at the one Zn, and up to 17% too large at three O. With semicore potentials, which we tried afterwards, its median miss was 18%. We found none at In or H, or in a film."], "members": [{"member": "cell 1, site 110, O 107 (InGa)", "note": "Its form is shallow in r²SCAN, and may ionise in a larger cell. Its form leaves a lasting rearrangement of the film. Its form lies over another that a wider search found at its site. Its form is of a sort that in HSE06 is almost never as stable as charge +1, except in Ga-rich films with no In.", "r²SCAN": 7.1, "LAK": 7.37, "HSE06": 7.07}, {"member": "cell 1, site 125, O 111 (InZn2)", "note": "Its form leaves a lasting rearrangement of the film. Its form lies over another that a wider search found at its site. Its form is of a sort that in HSE06 is almost never as stable as charge +1, except in Ga-rich films with no In.", "r²SCAN": 6.63, "LAK": 6.92, "HSE06": 6.63}, {"member": "cell 1, site 125, from a search of the whole cell, O 111 (InZn2)", "note": "Its form is of a sort that in HSE06 is almost never as stable as charge +1, except in Ga-rich films with no In. Its form relaxes to another structure in HSE06.", "r²SCAN": 6.33, "LAK": 6.63, "HSE06": 6.34}, {"member": "cell 1, site 128, O 126 (InGa)", "note": "Its form is of a sort that in HSE06 is almost never as stable as charge +1, except in Ga-rich films with no In.", "r²SCAN": 6.37, "LAK": 6.08, "HSE06": 6.55}, {"member": "cell 1, site 167, O 159 (In3)", "note": "Its form leaves a lasting rearrangement of the film. Its form is of a sort that in HSE06 is almost never as stable as charge +1, except in Ga-rich films with no In.", "r²SCAN": 6.17, "LAK": 6.46, "HSE06": 6.18}, {"member": "cell 2, site 101, O 73 (InZn)", "note": "Its form is shallow in r²SCAN, and may ionise in a larger cell. Its form is of a sort that in HSE06 is almost never as stable as charge +1, except in Ga-rich films with no In. Its form relaxes to another structure in HSE06.", "r²SCAN": 5.5, "LAK": 5.48, "HSE06": 5.68}, {"member": "cell 2, site 117, O 163 (GaZn)", "note": "Its form leaves a lasting rearrangement of the film. Its form is of a sort that in HSE06 is almost never as stable as charge +1, except in Ga-rich films with no In.", "r²SCAN": 6.75, "LAK": 7.0, "HSE06": 6.78}, {"member": "cell 2, site 87, O 87 (InZn)", "note": "Its form is of a sort that in HSE06 is almost never as stable as charge +1, except in Ga-rich films with no In.", "r²SCAN": 6.49, "LAK": 6.82, "HSE06": 6.54}, {"member": "cell 2, site 98, O 144 (In2Zn)", "note": "Its form leaves a lasting rearrangement of the film. Its form is of a sort that in HSE06 is almost never as stable as charge +1, except in Ga-rich films with no In.", "r²SCAN": 6.57, "LAK": 6.86, "HSE06": 6.55}, {"member": "cell 3, site 140, O 133 (InZn)", "note": "Its form leaves a lasting rearrangement of the film. Its form is of a sort that in HSE06 is almost never as stable as charge +1, except in Ga-rich films with no In.", "r²SCAN": 7.43, "LAK": 7.51, "HSE06": 7.48}, {"member": "cell 3, site 144, O 144 (InZn2)", "note": "Its form is of a sort that in HSE06 is almost never as stable as charge +1, except in Ga-rich films with no In.", "r²SCAN": 4.87, "LAK": 5.1, "HSE06": 4.93}, {"member": "cell 3, site 156, O 156 (GaZn)", "note": "Its form is of a sort that in HSE06 is almost never as stable as charge +1, except in Ga-rich films with no In.", "r²SCAN": 7.23, "LAK": 6.88, "HSE06": 7.39}, {"member": "cell 3, site 79, O 129 (In2Zn)", "note": "Its form leaves a lasting rearrangement of the film. Its form is of a sort that in HSE06 is almost never as stable as charge +1, except in Ga-rich films with no In.", "r²SCAN": 5.05, "LAK": 5.38, "HSE06": 5.08}, {"member": "cell 4, site 124, O 131 (InZn)", "note": "Its form leaves a lasting rearrangement of the film. Its form is of a sort that in HSE06 is almost never as stable as charge +1, except in Ga-rich films with no In.", "r²SCAN": 7.27, "LAK": 7.45, "HSE06": 7.34}, {"member": "cell 4, site 157, O 141 (InGa)", "note": "Its form is shallow in r²SCAN, and may ionise in a larger cell. Its form leaves a lasting rearrangement of the film. Its form is of a sort that in HSE06 is almost never as stable as charge +1, except in Ga-rich films with no In.", "r²SCAN": 6.48, "LAK": 6.54, "HSE06": 6.54}, {"member": "cell 4, site 93, O 151 (InGa)", "note": "Its form leaves a lasting rearrangement of the film. Its form is of a sort that in HSE06 is almost never as stable as charge +1, except in Ga-rich films with no In.", "r²SCAN": 5.97, "LAK": 6.12, "HSE06": 6.04}, {"member": "cell 4, site 95, O 87 (GaZn)", "note": "Its form is shallow in r²SCAN, and may ionise in a larger cell. Its form leaves a lasting rearrangement of the film. Its form is of a sort that in HSE06 is almost never as stable as charge +1, except in Ga-rich films with no In.", "r²SCAN": 6.4, "LAK": 6.58, "HSE06": 6.45}, {"member": "cell 5, site 109, O 147 (In2Zn)", "note": "Its form is of a sort that in HSE06 is almost never as stable as charge +1, except in Ga-rich films with no In.", "r²SCAN": 6.15, "LAK": 6.51, "HSE06": 6.12}, {"member": "cell 5, site 151, O 164 (In2Zn)", "note": "Its form is shallow in r²SCAN, and may ionise in a larger cell. Its form lies over another that a wider search found at its site. Its form is of a sort that in HSE06 is almost never as stable as charge +1, except in Ga-rich films with no In.", "r²SCAN": 6.66, "LAK": 6.86, "HSE06": 6.63}, {"member": "cell 5, site 92, O 113 (In2Ga)", "note": "Its form is of a sort that in HSE06 is almost never as stable as charge +1, except in Ga-rich films with no In.", "r²SCAN": 5.12, "LAK": 5.01, "HSE06": 5.28}, {"member": "cell 5, site 98, O 88 (InZn)", "note": "Its form leaves a lasting rearrangement of the film. Its form is of a sort that in HSE06 is almost never as stable as charge +1, except in Ga-rich films with no In.", "r²SCAN": 6.08, "LAK": 6.38, "HSE06": 6.12}, {"member": "cell 6, site 143, O 143 (Zn3)", "note": "Its form leaves a lasting rearrangement of the film. Its form is of a sort that in HSE06 is almost never as stable as charge +1, except in Ga-rich films with no In.", "r²SCAN": 4.69, "LAK": 4.95, "HSE06": 4.77}, {"member": "cell 6, site 159, O 149 (InGa)", "note": "Its form leaves a lasting rearrangement of the film. Its form is of a sort that in HSE06 is almost never as stable as charge +1, except in Ga-rich films with no In.", "r²SCAN": 4.16, "LAK": 4.46, "HSE06": 4.22}, {"member": "cell 6, site 162, O 162 (Zn2)", "note": "Its form is shallow in r²SCAN, and may ionise in a larger cell. Its form lies over another that a wider search found at its site. Its form is of a sort that in HSE06 is almost never as stable as charge +1, except in Ga-rich films with no In.", "r²SCAN": 4.63, "LAK": 4.58, "HSE06": 4.82}, {"member": "cell 6, site 162, from a search of the whole cell, O 162 (InZn)", "note": "Its form leaves a lasting rearrangement of the film. Its form is of a sort that in HSE06 is almost never as stable as charge +1, except in Ga-rich films with no In.", "r²SCAN": 6.91, "LAK": 7.08, "HSE06": 6.93}, {"member": "cell 6, site 94, O 78 (In3)", "note": "Its form is of a sort that in HSE06 is almost never as stable as charge +1, except in Ga-rich films with no In.", "r²SCAN": 3.94, "LAK": 4.29, "HSE06": 3.89}, {"member": "cell 7, site 102, O 165 (InZn2)", "note": "Its form leaves a lasting rearrangement of the film. Its form is of a sort that in HSE06 is almost never as stable as charge +1, except in Ga-rich films with no In.", "r²SCAN": 6.03, "LAK": 6.32, "HSE06": 6.06}, {"note": "Its form leaves a lasting rearrangement of the film. Its form is of a sort that in HSE06 is almost never as stable as charge +1, except in Ga-rich films with no In.", "r²SCAN": 6.47, "LAK": 6.77, "HSE06": 6.46}, {"member": "cell 7, site 163, O 125 (In2Zn)", "note": "Its form leaves a lasting rearrangement of the film. Its form is of a sort that in HSE06 is almost never as stable as charge +1, except in Ga-rich films with no In.", "r²SCAN": 6.77, "LAK": 7.09, "HSE06": 6.73}, {"note": "Its form is shallow in r²SCAN, and may ionise in a larger cell. Its form leaves a lasting rearrangement of the film. Its form is of a sort that in HSE06 is almost never as stable as charge +1, except in Ga-rich films with no In."}, {"member": "cell 8, site 117, O 77 (In2)", "note": "Its form leaves a lasting rearrangement of the film. Its form is of a sort that in HSE06 is almost never as stable as charge +1, except in Ga-rich films with no In.", "r²SCAN": 5.87, "LAK": 5.66, "HSE06": 6.05}, {"member": "cell 8, site 141, O 164 (InZn)", "note": "Its form leaves a lasting rearrangement of the film. Its form is of a sort that in HSE06 is almost never as stable as charge +1, except in Ga-rich films with no In.", "r²SCAN": 6.27, "LAK": 6.47, "HSE06": 6.35}, {"member": "cell 8, site 75, O 139 (Zn2)", "note": "Its form leaves a lasting rearrangement of the film. Its form is of a sort that in HSE06 is almost never as stable as charge +1, except in Ga-rich films with no In.", "r²SCAN": 6.6, "HSE06": 6.63}, {"member": "cell 8, site 78, O 77 (InGa)", "note": "Its form is shallow in r²SCAN, and may ionise in a larger cell. Its form leaves a lasting rearrangement of the film. Its form is of a sort that in HSE06 is almost never as stable as charge +1, except in Ga-rich films with no In.", "r²SCAN": 6.89, "LAK": 6.56, "HSE06": 7.07}]}, {"quantity": "the size of ¹⁷O's C_Q at a hydroxyl's O at charge +1, in MHz", "methods_and_checks": ["Plane-wave PAW DFT in VASP 6.6.1, with the potentials In_d, Ga_d_GW, Zn, O and H, at 450 eV, in a periodic amorphous cell of about 72 metal atoms, made self-consistent at the one k-point (¼, ¼, ¼). Each run begins with a rough one in PBEsol, which in a charged cell gives a BRMIX warning, as it starts from neutral atoms. Every run is a single point at a structure that r²SCAN relaxed in our DFT code, in a cell that a learned potential had quenched. A defect's structure is a minimum from a search about one site. It needn't be the lowest there, nor its charge the stable one. The cell has one defect for about 100 O, and a uniform background cancels any charge. Its O are matched to the perfect film's by the least movement, which also names any vacant site, and a distance from the defect is from the nearest of that site and its H. r²SCAN and LAK are meta-GGAs, and HSE06 is a screened hybrid. A quadrupole coupling, as NMR sees it, is C_Q = eQV_zz/h, where V_zz is the largest principal value in size of the electric field gradient at the nucleus, with the atoms at rest and no spin. η is that tensor's asymmetry, from 0 to 1, and near 1 the sign of C_Q means little. Q is 2.85783 for ²H, −25.58 for ¹⁷O, 772 for ¹¹⁵In, 107 for ⁷¹Ga and 122 for ⁶⁷Zn, in mb (Pyykkö, Mol. Phys. 116, 1328, 2018), the last good to 8%. The cores are frozen, so their polarisation is left out. The atoms described are any H, any hydroxyl's O, the nearest metal to any H on metal and, where electrons are trapped, the nearby metal or pair of metals whose spheres gain most s electrons in r²SCAN. Beside an H, those must also match the metals that hold the electrons in our DFT code. If that leaves no O or no metal, the most changed one is added, which is that within 4 Å whose 1s level the defect moves most, up or down. In, Ga and Zn count as bonded to O within 2.65, 2.35 and 2.5 Å, and to H within 2.45, 2.2 and 2.25, and H to O within 1.3. Against PySCF's r²SCAN with all electrons in 11 small molecules, the gradients at In, Ga and Zn were on average 10 to 12% too small with the usual potentials, and 2 to 4% with semicore ones, which free the next s and p shells. With either they were about 4% too small at O, and 3% too large at H. In four cells of amorphous InGaZnO₄, semicore potentials raised In's by 10%, Ga's by 9% and Zn's by 4%. No value here is corrected for that. In five defects' cells with the usual potentials, a cutoff of 600 eV or four k-points moved an element's in r²SCAN by under 1% on average. No larger cell was tried, and no second code has repeated a film. Against seven measured couplings of Zn, Ga and O in crystalline oxides and hydroxides, r²SCAN's median miss was 20%, which misses our bar of 15%, LAK's 20% and HSE06's 18%. r²SCAN's were 20 to 26% too small at three Ga, 43% at the one Zn, and up to 17% too large at three O. With semicore potentials, which we tried afterwards, its median miss was 18%. We found none at In or H, or in a film."], "members": [{"member": "cell 1, site 110, O 143 (InGa)", "note": "Its form leaves a lasting rearrangement of the film. Its form lies over another that a wider search found at its site.", "r²SCAN": 6.78, "LAK": 6.53, "HSE06": 6.91}, {"member": "cell 1, site 110, from a later search, O 107 (InGa)", "note": "Its form leaves a lasting rearrangement of the film.", "r²SCAN": 6.77, "LAK": 7.02, "HSE06": 6.77}, {"member": "cell 1, site 125, O 155 (In2Zn)", "r²SCAN": 5.87, "LAK": 6.1, "HSE06": 5.87}, {"member": "cell 1, site 128, O 83 (GaZn)", "note": "Its form lies over another that a wider search found at its site.", "r²SCAN": 7.55, "LAK": 7.27, "HSE06": 7.7}, {"member": "cell 1, site 128, from a later search, O 89 (Zn3)", "note": "Its form leaves a lasting rearrangement of the film.", "r²SCAN": 4.84, "LAK": 5.11, "HSE06": 4.94}, {"member": "cell 1, site 167, O 99 (In3)", "r²SCAN": 6.36, "HSE06": 6.27}, {"member": "cell 2, site 101, O 134 (InGa)", "r²SCAN": 5.3, "LAK": 5.46, "HSE06": 5.41}, {"member": "cell 2, site 117, O 129 (Ga2Zn)", "r²SCAN": 5.98, "LAK": 6.25, "HSE06": 6.01}, {"member": "cell 2, site 87, O 87 (In2Zn)", "r²SCAN": 5.02, "LAK": 5.25, "HSE06": 5.06}, {"member": "cell 2, site 98, O 144 (In2)", "r²SCAN": 7.12, "LAK": 7.34, "HSE06": 7.13}, {"member": "cell 3, site 140, O 93 (InZn2)", "note": "Its form lies over another that a wider search found at its site.", "r²SCAN": 6.51, "LAK": 6.8, "HSE06": 6.5}, {"member": "cell 3, site 140, from a later search, O 93 (InZn)", "note": "Its form leaves a lasting rearrangement of the film.", "r²SCAN": 7.23, "LAK": 6.88, "HSE06": 7.41}, {"member": "cell 3, site 144, O 85 (GaZn)", "r²SCAN": 6.98, "LAK": 6.56, "HSE06": 7.14}, {"member": "cell 3, site 156, O 73 (InGa)", "note": "Its form relaxes to another structure in HSE06.", "r²SCAN": 7.49, "LAK": 7.32, "HSE06": 7.66}, {"member": "cell 3, site 79, O 97 (In2Zn)", "note": "Its form leaves a lasting rearrangement of the film.", "r²SCAN": 6.12, "LAK": 6.19, "HSE06": 6.25}, {"member": "cell 4, site 124, O 137 (Zn3)", "note": "Its form leaves a lasting rearrangement of the film.", "r²SCAN": 5.97, "LAK": 6.21, "HSE06": 6.05}, {"member": "cell 4, site 157, O 88 (InZn2)", "r²SCAN": 6.39, "LAK": 6.71, "HSE06": 6.37}, {"member": "cell 4, site 93, O 116 (GaZn)", "r²SCAN": 6.72, "LAK": 6.89, "HSE06": 6.74}, {"member": "cell 4, site 95, O 105 (InZn2)", "r²SCAN": 5.81, "LAK": 5.98, "HSE06": 5.89}, {"member": "cell 5, site 109, O 148 (InGaZn)", "r²SCAN": 5.53, "LAK": 5.83, "HSE06": 5.49}, {"member": "cell 5, site 151, O 158 (In2Zn)", "note": "Its form leaves a lasting rearrangement of the film. Its form lies over another that a wider search found at its site.", "r²SCAN": 5.89, "LAK": 6.24, "HSE06": 5.87}, {"member": "cell 5, site 92, O 120 (InGaZn)", "note": "Its form leaves a lasting rearrangement of the film.", "r²SCAN": 5.18, "LAK": 5.43, "HSE06": 5.2}, {"member": "cell 5, site 98, O 159 (InGa)", "r²SCAN": 6.64, "LAK": 6.85, "HSE06": 6.61}, {"member": "cell 6, site 143, O 133 (GaZn)", "r²SCAN": 6.44, "LAK": 6.54, "HSE06": 6.51}, {"r²SCAN": 5.73, "LAK": 6.1, "HSE06": 5.68}, {"member": "cell 6, site 162, O 162 (InZn)", "r²SCAN": 6.41, "LAK": 6.52, "HSE06": 6.46}, {"member": "cell 6, site 94, O 138 (In2)", "r²SCAN": 6.65, "LAK": 6.39, "HSE06": 6.84}, {"member": "cell 7, site 102, O 83 (In2)", "r²SCAN": 6.94, "LAK": 6.62, "HSE06": 7.18}, {"r²SCAN": 6.72, "LAK": 6.52, "HSE06": 6.84}, {"member": "cell 7, site 163, O 125 (In2Zn)", "r²SCAN": 6.35, "LAK": 6.67, "HSE06": 6.33}, {"member": "cell 7, site 77, O 72 (In2Zn)", "r²SCAN": 5.01, "LAK": 5.28, "HSE06": 5.05}, {"member": "cell 8, site 117, O 135 (Zn3)", "note": "Its form lies over another that a wider search found at its site.", "r²SCAN": 6.36, "LAK": 6.44, "HSE06": 6.44}, {"member": "cell 8, site 117, from a later search, O 135 (Zn2)", "note": "Its form leaves a lasting rearrangement of the film.", "r²SCAN": 6.67, "LAK": 6.68, "HSE06": 6.78}, {"member": "cell 8, site 141, O 81 (In3)", "note": "Its form lies over another that a wider search found at its site.", "r²SCAN": 5.74, "LAK": 6.04, "HSE06": 5.72}, {"member": "cell 8, site 75, O 75 (Ga2)", "r²SCAN": 7.56, "LAK": 7.2, "HSE06": 7.75}, {"member": "cell 8, site 78, O 84 (InGaZn)", "note": "Its form lies over another that a wider search found at its site.", "r²SCAN": 6.76, "LAK": 7.08, "HSE06": 6.74}]}, {"quantity": "the size of ¹⁷O's C_Q at the most changed O within 4 Å at charge −1, in MHz", "methods_and_checks": ["Plane-wave PAW DFT in VASP 6.6.1, with the potentials In_d, Ga_d_GW, Zn, O and H, at 450 eV, in a periodic amorphous cell of about 72 metal atoms, made self-consistent at the one k-point (¼, ¼, ¼). Each run begins with a rough one in PBEsol, which in a charged cell gives a BRMIX warning, as it starts from neutral atoms. Every run is a single point at a structure that r²SCAN relaxed in our DFT code, in a cell that a learned potential had quenched. A defect's structure is a minimum from a search about one site. It needn't be the lowest there, nor its charge the stable one. The cell has one defect for about 100 O, and a uniform background cancels any charge. Its O are matched to the perfect film's by the least movement, which also names any vacant site, and a distance from the defect is from the nearest of that site and its H. r²SCAN and LAK are meta-GGAs, and HSE06 is a screened hybrid. A quadrupole coupling, as NMR sees it, is C_Q = eQV_zz/h, where V_zz is the largest principal value in size of the electric field gradient at the nucleus, with the atoms at rest and no spin. η is that tensor's asymmetry, from 0 to 1, and near 1 the sign of C_Q means little. Q is 2.85783 for ²H, −25.58 for ¹⁷O, 772 for ¹¹⁵In, 107 for ⁷¹Ga and 122 for ⁶⁷Zn, in mb (Pyykkö, Mol. Phys. 116, 1328, 2018), the last good to 8%. The cores are frozen, so their polarisation is left out. The atoms described are any H, any hydroxyl's O, the nearest metal to any H on metal and, where electrons are trapped, the nearby metal or pair of metals whose spheres gain most s electrons in r²SCAN. Beside an H, those must also match the metals that hold the electrons in our DFT code. If that leaves no O or no metal, the most changed one is added, which is that within 4 Å whose 1s level the defect moves most, up or down. In, Ga and Zn count as bonded to O within 2.65, 2.35 and 2.5 Å, and to H within 2.45, 2.2 and 2.25, and H to O within 1.3. Against PySCF's r²SCAN with all electrons in 11 small molecules, the gradients at In, Ga and Zn were on average 10 to 12% too small with the usual potentials, and 2 to 4% with semicore ones, which free the next s and p shells. With either they were about 4% too small at O, and 3% too large at H. In four cells of amorphous InGaZnO₄, semicore potentials raised In's by 10%, Ga's by 9% and Zn's by 4%. No value here is corrected for that. In five defects' cells with the usual potentials, a cutoff of 600 eV or four k-points moved an element's in r²SCAN by under 1% on average. No larger cell was tried, and no second code has repeated a film. Against seven measured couplings of Zn, Ga and O in crystalline oxides and hydroxides, r²SCAN's median miss was 20%, which misses our bar of 15%, LAK's 20% and HSE06's 18%. r²SCAN's were 20 to 26% too small at three Ga, 43% at the one Zn, and up to 17% too large at three O. With semicore potentials, which we tried afterwards, its median miss was 18%. We found none at In or H, or in a film."], "members": [{"member": "cell 1, site 110, O 165 (GaZn2)", "note": "Its form leaves a lasting rearrangement of the film. Its form is of a sort that usually isn't the lowest at this charge.", "r²SCAN": 4.12, "LAK": 3.75, "HSE06": 4.3}, {"member": "cell 1, site 125, O 83 (GaZn2)", "note": "Its form is of a sort that usually isn't the lowest at this charge.", "r²SCAN": 4.32, "LAK": 3.98, "HSE06": 4.52}, {"member": "cell 1, site 128, O 128 (InGaZn2)", "note": "Its form leaves a lasting rearrangement of the film. Its form is of a sort that usually isn't the lowest at this charge.", "r²SCAN": 2.37, "LAK": 2.33, "HSE06": 2.43}, {"member": "cell 1, site 167, O 99 (In3Zn)", "note": "Its form is of a sort that usually isn't the lowest at this charge.", "r²SCAN": 2.95, "LAK": 2.61, "HSE06": 3.21}, {"member": "cell 2, site 101, O 100 (GaZn2)", "note": "Its form is of a sort that usually isn't the lowest at this charge.", "r²SCAN": 3.73, "LAK": 3.51, "HSE06": 3.85}, {"member": "cell 2, site 117, O 105 (Ga2Zn)", "note": "Its form is of a sort that usually isn't the lowest at this charge.", "r²SCAN": 5.46, "LAK": 5.11, "HSE06": 5.67}, {"member": "cell 2, site 87, O 129 (Ga2Zn)", "note": "Its form is of a sort that usually isn't the lowest at this charge.", "r²SCAN": 4.37, "LAK": 4.1, "HSE06": 4.52}, {"member": "cell 2, site 98, O 112 (In2Zn)", "note": "Its form is of a sort that usually isn't the lowest at this charge.", "r²SCAN": 2.33, "LAK": 2.08, "HSE06": 2.49}, {"member": "cell 3, site 140, O 121 (Ga2Zn)", "note": "Its form leaves a lasting rearrangement of the film. Its form is of a sort that usually isn't the lowest at this charge.", "r²SCAN": 4.74, "LAK": 4.34, "HSE06": 4.92}, {"member": "cell 3, site 144, O 144 (In2Zn2)", "note": "Its form is of a sort that usually isn't the lowest at this charge.", "r²SCAN": 3.6, "LAK": 3.47, "HSE06": 3.73}, {"member": "cell 3, site 156, O 157 (InZn2)", "note": "Its form is of a sort that usually isn't the lowest at this charge.", "r²SCAN": 3.72, "LAK": 3.47, "HSE06": 3.86}, {"member": "cell 3, site 79, O 130 (InGa2)", "note": "Its form leaves a lasting rearrangement of the film. Its form is of a sort that usually isn't the lowest at this charge.", "r²SCAN": 5.69, "LAK": 5.39, "HSE06": 5.84}, {"member": "cell 4, site 124, O 137 (InZn3)", "note": "Its form leaves a lasting rearrangement of the film. Its form is of a sort that usually isn't the lowest at this charge.", "r²SCAN": 1.31, "LAK": 1.2, "HSE06": 1.4}, {"member": "cell 4, site 157, O 157 (GaZn3)", "note": "Its form is of a sort that usually isn't the lowest at this charge.", "r²SCAN": 3.33, "LAK": 3.03, "HSE06": 3.45}, {"member": "cell 4, site 93, O 125 (GaZn2)", "note": "Its form leaves a lasting rearrangement of the film. Its form is of a sort that usually isn't the lowest at this charge.", "r²SCAN": 3.82, "LAK": 3.67, "HSE06": 3.88}, {"member": "cell 4, site 95, O 162 (In2Zn2)", "note": "Its form is of a sort that usually isn't the lowest at this charge.", "r²SCAN": 2.67, "LAK": 2.3, "HSE06": 2.88}, {"member": "cell 5, site 109, O 101 (InGaZn)", "note": "Its form is of a sort that usually isn't the lowest at this charge.", "r²SCAN": 4.05, "LAK": 3.72, "HSE06": 4.2}, {"member": "cell 5, site 151, O 151 (Ga2Zn)", "note": "Its form is of a sort that usually isn't the lowest at this charge.", "r²SCAN": 5.34, "LAK": 4.97, "HSE06": 5.53}, {"member": "cell 5, site 92, O 124 (InGaZn)", "note": "Its form is of a sort that usually isn't the lowest at this charge.", "r²SCAN": 4.68, "LAK": 4.26, "HSE06": 4.91}, {"member": "cell 5, site 98, O 122 (In2GaZn)", "note": "Its form is of a sort that usually isn't the lowest at this charge.", "r²SCAN": 3.46, "LAK": 3.16, "HSE06": 3.64}, {"member": "cell 6, site 143, O 158 (InGaZn2)", "note": "Its form is of a sort that usually isn't the lowest at this charge.", "r²SCAN": 2.44, "LAK": 2.28, "HSE06": 2.6}, {"member": "cell 6, site 159, O 163 (InGaZn2)", "note": "Its form is of a sort that usually isn't the lowest at this charge.", "r²SCAN": 4.69, "LAK": 4.46, "HSE06": 4.88}, {"member": "cell 6, site 162, O 137 (InGa2)", "note": "Its form is of a sort that usually isn't the lowest at this charge.", "r²SCAN": 4.05, "LAK": 3.71, "HSE06": 4.26}, {"member": "cell 6, site 94, O 136 (Ga3)", "note": "Its form is of a sort that usually isn't the lowest at this charge.", "r²SCAN": 5.12, "LAK": 4.79, "HSE06": 5.26}, {"member": "cell 7, site 102, O 118 (InZn3)", "note": "Its form leaves a lasting rearrangement of the film. Its form is of a sort that usually isn't the lowest at this charge. Its form relaxes to another structure in HSE06.", "r²SCAN": 2.48, "LAK": 2.25, "HSE06": 2.69}, {"note": "Its form leaves a lasting rearrangement of the film. Its form is of a sort that usually isn't the lowest at this charge."}, {"member": "cell 7, site 163, O 163 (In2GaZn)", "note": "Its form is of a sort that usually isn't the lowest at this charge.", "r²SCAN": 3.9, "LAK": 3.73, "HSE06": 4.05}, {"member": "cell 7, site 77, O 72 (InZn2)", "note": "Its form leaves a lasting rearrangement of the film. Its form is of a sort that usually isn't the lowest at this charge.", "r²SCAN": 5.08, "LAK": 4.82, "HSE06": 5.19}, {"member": "cell 8, site 117, O 101 (InGaZn)", "note": "Its form is of a sort that usually isn't the lowest at this charge.", "r²SCAN": 3.89, "LAK": 3.69, "HSE06": 4.0}, {"member": "cell 8, site 141, O 94 (In2Ga)", "note": "Its form is of a sort that usually isn't the lowest at this charge.", "r²SCAN": 5.59, "LAK": 5.13, "HSE06": 5.86}, {"member": "cell 8, site 75, O 136 (InGa2)", "note": "Its form is of a sort that usually isn't the lowest at this charge.", "r²SCAN": 5.57, "LAK": 5.29, "HSE06": 5.71}, {"member": "cell 8, site 78, O 122 (In2Zn)", "note": "Its form is of a sort that usually isn't the lowest at this charge.", "r²SCAN": 4.18, "LAK": 3.87, "HSE06": 4.34}]}, {"quantity": "the size of ⁶⁷Zn's C_Q at the nearest metal to an H on metal at charge −1, in MHz", "methods_and_checks": ["Plane-wave PAW DFT in VASP 6.6.1, with the potentials In_d, Ga_d_GW, Zn, O and H, at 450 eV, in a periodic amorphous cell of about 72 metal atoms, made self-consistent at the one k-point (¼, ¼, ¼). Each run begins with a rough one in PBEsol, which in a charged cell gives a BRMIX warning, as it starts from neutral atoms. Every run is a single point at a structure that r²SCAN relaxed in our DFT code, in a cell that a learned potential had quenched. A defect's structure is a minimum from a search about one site. It needn't be the lowest there, nor its charge the stable one. The cell has one defect for about 100 O, and a uniform background cancels any charge. Its O are matched to the perfect film's by the least movement, which also names any vacant site, and a distance from the defect is from the nearest of that site and its H. r²SCAN and LAK are meta-GGAs, and HSE06 is a screened hybrid. A quadrupole coupling, as NMR sees it, is C_Q = eQV_zz/h, where V_zz is the largest principal value in size of the electric field gradient at the nucleus, with the atoms at rest and no spin. η is that tensor's asymmetry, from 0 to 1, and near 1 the sign of C_Q means little. Q is 2.85783 for ²H, −25.58 for ¹⁷O, 772 for ¹¹⁵In, 107 for ⁷¹Ga and 122 for ⁶⁷Zn, in mb (Pyykkö, Mol. Phys. 116, 1328, 2018), the last good to 8%. The cores are frozen, so their polarisation is left out. The atoms described are any H, any hydroxyl's O, the nearest metal to any H on metal and, where electrons are trapped, the nearby metal or pair of metals whose spheres gain most s electrons in r²SCAN. Beside an H, those must also match the metals that hold the electrons in our DFT code. If that leaves no O or no metal, the most changed one is added, which is that within 4 Å whose 1s level the defect moves most, up or down. In, Ga and Zn count as bonded to O within 2.65, 2.35 and 2.5 Å, and to H within 2.45, 2.2 and 2.25, and H to O within 1.3. Against PySCF's r²SCAN with all electrons in 11 small molecules, the gradients at In, Ga and Zn were on average 10 to 12% too small with the usual potentials, and 2 to 4% with semicore ones, which free the next s and p shells. With either they were about 4% too small at O, and 3% too large at H. In four cells of amorphous InGaZnO₄, semicore potentials raised In's by 10%, Ga's by 9% and Zn's by 4%. No value here is corrected for that. In five defects' cells with the usual potentials, a cutoff of 600 eV or four k-points moved an element's in r²SCAN by under 1% on average. No larger cell was tried, and no second code has repeated a film. Against seven measured couplings of Zn, Ga and O in crystalline oxides and hydroxides, r²SCAN's median miss was 20%, which misses our bar of 15%, LAK's 20% and HSE06's 18%. r²SCAN's were 20 to 26% too small at three Ga, 43% at the one Zn, and up to 17% too large at three O. With semicore potentials, which we tried afterwards, its median miss was 18%. We found none at In or H, or in a film."], "members": [{"member": "cell 1, site 110, Zn 63 (3 O and 1 H)", "note": "Its form leaves a lasting rearrangement of the film. Its form is of a sort that usually isn't the lowest at this charge.", "r²SCAN": 12.9, "LAK": 13.0, "HSE06": 13.6}, {"member": "cell 1, site 128, Zn 55 (3 O and 1 H)", "note": "Its form leaves a lasting rearrangement of the film. Its form is of a sort that usually isn't the lowest at this charge.", "r²SCAN": 21.8, "LAK": 22.2, "HSE06": 22.5}, {"member": "cell 1, site 167, Zn 67 (3 O and 1 H)", "note": "Its form is of a sort that usually isn't the lowest at this charge.", "r²SCAN": 25.4, "LAK": 25.8, "HSE06": 26.4}, {"member": "cell 2, site 101, Zn 56 (3 O and 1 H)", "note": "Its form is of a sort that usually isn't the lowest at this charge.", "r²SCAN": 23.6, "LAK": 24.0, "HSE06": 24.3}, {"member": "cell 2, site 98, Zn 49 (3 O and 1 H)", "note": "Its form is of a sort that usually isn't the lowest at this charge.", "r²SCAN": 9.7, "LAK": 9.6, "HSE06": 9.6}, {"member": "cell 3, site 140, Zn 55 (3 O and 1 H)", "note": "Its form leaves a lasting rearrangement of the film. Its form is of a sort that usually isn't the lowest at this charge.", "r²SCAN": 8.6, "LAK": 8.6, "HSE06": 9.2}, {"member": "cell 3, site 156, Zn 60 (3 O and 1 H)", "note": "Its form is of a sort that usually isn't the lowest at this charge.", "r²SCAN": 29.5, "LAK": 29.4, "HSE06": 29.7}, {"member": "cell 4, site 124, Zn 52 (4 O and 1 H)", "note": "Its form leaves a lasting rearrangement of the film. Its form is of a sort that usually isn't the lowest at this charge.", "r²SCAN": 14.2, "LAK": 14.6, "HSE06": 14.8}, {"member": "cell 4, site 157, Zn 55 (3 O and 1 H)", "note": "Its form is of a sort that usually isn't the lowest at this charge.", "r²SCAN": 31.4, "LAK": 32.0, "HSE06": 32.5}, {"member": "cell 4, site 93, Zn 48 (4 O and 1 H)", "note": "Its form leaves a lasting rearrangement of the film. Its form is of a sort that usually isn't the lowest at this charge.", "r²SCAN": 19.3, "LAK": 19.7, "HSE06": 20.4}, {"member": "cell 6, site 143, Zn 70 (3 O and 1 H)", "note": "Its form is of a sort that usually isn't the lowest at this charge.", "r²SCAN": 38.0, "LAK": 38.7, "HSE06": 38.9}, {"member": "cell 7, site 102, Zn 68 (3 O and 1 H)", "note": "Its form leaves a lasting rearrangement of the film. Its form is of a sort that usually isn't the lowest at this charge. Its form relaxes to another structure in HSE06.", "r²SCAN": 19.2, "LAK": 19.5, "HSE06": 20.0}], "agreement": {"margin": 0.2, "all methods": {"on_each_member's_sign": {"agree": 12, "disagree": 0}, "on_each_pair's_order": {"agree": 65, "disagree": 0, "too_close_to_tell": 1}}, "LAK against r²SCAN": {"on_each_member's_sign": {"agree": 12, "disagree": 0}, "on_each_pair's_order": {"agree": 65, "disagree": 0, "too_close_to_tell": 1}, "mean_difference": 0.292, "mean_absolute_difference_as_percent_of_the_mean_size": 1.5, "mean_absolute_difference_in_changes_between_members_as_percent_of_their_mean_size": 2.8}, "HSE06 against r²SCAN": {"on_each_member's_sign": {"agree": 12, "disagree": 0}, "on_each_pair's_order": {"agree": 65, "disagree": 0, "too_close_to_tell": 1}, "mean_difference": 0.692, "mean_absolute_difference_as_percent_of_the_mean_size": 3.4, "mean_absolute_difference_in_changes_between_members_as_percent_of_their_mean_size": 3.7}}}, {"quantity": "the size of ⁷¹Ga's C_Q at the most changed metal within 4 Å at charge +1, in MHz", "methods_and_checks": ["Plane-wave PAW DFT in VASP 6.6.1, with the potentials In_d, Ga_d_GW, Zn, O and H, at 450 eV, in a periodic amorphous cell of about 72 metal atoms, made self-consistent at the one k-point (¼, ¼, ¼). Each run begins with a rough one in PBEsol, which in a charged cell gives a BRMIX warning, as it starts from neutral atoms. Every run is a single point at a structure that r²SCAN relaxed in our DFT code, in a cell that a learned potential had quenched. A defect's structure is a minimum from a search about one site. It needn't be the lowest there, nor its charge the stable one. The cell has one defect for about 100 O, and a uniform background cancels any charge. Its O are matched to the perfect film's by the least movement, which also names any vacant site, and a distance from the defect is from the nearest of that site and its H. r²SCAN and LAK are meta-GGAs, and HSE06 is a screened hybrid. A quadrupole coupling, as NMR sees it, is C_Q = eQV_zz/h, where V_zz is the largest principal value in size of the electric field gradient at the nucleus, with the atoms at rest and no spin. η is that tensor's asymmetry, from 0 to 1, and near 1 the sign of C_Q means little. Q is 2.85783 for ²H, −25.58 for ¹⁷O, 772 for ¹¹⁵In, 107 for ⁷¹Ga and 122 for ⁶⁷Zn, in mb (Pyykkö, Mol. Phys. 116, 1328, 2018), the last good to 8%. The cores are frozen, so their polarisation is left out. The atoms described are any H, any hydroxyl's O, the nearest metal to any H on metal and, where electrons are trapped, the nearby metal or pair of metals whose spheres gain most s electrons in r²SCAN. Beside an H, those must also match the metals that hold the electrons in our DFT code. If that leaves no O or no metal, the most changed one is added, which is that within 4 Å whose 1s level the defect moves most, up or down. In, Ga and Zn count as bonded to O within 2.65, 2.35 and 2.5 Å, and to H within 2.45, 2.2 and 2.25, and H to O within 1.3. Against PySCF's r²SCAN with all electrons in 11 small molecules, the gradients at In, Ga and Zn were on average 10 to 12% too small with the usual potentials, and 2 to 4% with semicore ones, which free the next s and p shells. With either they were about 4% too small at O, and 3% too large at H. In four cells of amorphous InGaZnO₄, semicore potentials raised In's by 10%, Ga's by 9% and Zn's by 4%. No value here is corrected for that. In five defects' cells with the usual potentials, a cutoff of 600 eV or four k-points moved an element's in r²SCAN by under 1% on average. No larger cell was tried, and no second code has repeated a film. Against seven measured couplings of Zn, Ga and O in crystalline oxides and hydroxides, r²SCAN's median miss was 20%, which misses our bar of 15%, LAK's 20% and HSE06's 18%. r²SCAN's were 20 to 26% too small at three Ga, 43% at the one Zn, and up to 17% too large at three O. With semicore potentials, which we tried afterwards, its median miss was 18%. We found none at In or H, or in a film."], "members": [{"member": "cell 1, site 110, from a later search, Ga 29 (4 O)", "note": "Its form leaves a lasting rearrangement of the film.", "r²SCAN": 14.6, "LAK": 14.6, "HSE06": 15.2}, {"member": "cell 1, site 128, Ga 27 (4 O)", "note": "Its form lies over another that a wider search found at its site.", "r²SCAN": 19.5, "LAK": 19.4, "HSE06": 20.1}, {"member": "cell 2, site 117, Ga 27 (5 O)", "r²SCAN": 19.1, "LAK": 19.4, "HSE06": 19.9}, {"member": "cell 2, site 87, Ga 34 (4 O)", "r²SCAN": 7.0, "LAK": 7.0, "HSE06": 7.4}, {"member": "cell 3, site 156, Ga 31 (4 O)", "note": "Its form relaxes to another structure in HSE06.", "r²SCAN": 15.3, "LAK": 15.4, "HSE06": 15.9}, {"member": "cell 4, site 93, Ga 26 (4 O)", "r²SCAN": 11.6, "LAK": 11.6, "HSE06": 12.1}, {"member": "cell 5, site 109, Ga 26 (4 O)", "r²SCAN": 22.1, "LAK": 22.2, "HSE06": 23.1}, {"member": "cell 5, site 98, Ga 46 (4 O)", "r²SCAN": 9.9, "LAK": 10.1, "HSE06": 10.5}, {"member": "cell 6, site 143, Ga 40 (4 O)", "r²SCAN": 10.8, "LAK": 10.9, "HSE06": 11.4}, {"member": "cell 6, site 159, Ga 34 (4 O)", "r²SCAN": 28.4, "LAK": 28.6, "HSE06": 29.3}, {"r²SCAN": 14.3, "LAK": 14.4, "HSE06": 15.0}, {"member": "cell 8, site 75, Ga 25 (4 O)", "r²SCAN": 11.6, "LAK": 11.7, "HSE06": 12.4}, {"member": "cell 8, site 78, Ga 30 (4 O)", "note": "Its form lies over another that a wider search found at its site.", "r²SCAN": 20.6, "LAK": 21.1, "HSE06": 21.5}], "agreement": {"margin": 0.2, "all methods": {"on_each_member's_sign": {"agree": 13, "disagree": 0}, "on_each_pair's_order": {"agree": 75, "disagree": 0, "too_close_to_tell": 3}}, "LAK against r²SCAN": {"on_each_member's_sign": {"agree": 13, "disagree": 0}, "on_each_pair's_order": {"agree": 75, "disagree": 0, "too_close_to_tell": 3}, "mean_difference": 0.123, "mean_absolute_difference_as_percent_of_the_mean_size": 0.9, "mean_absolute_difference_in_changes_between_members_as_percent_of_their_mean_size": 2.4}, "HSE06 against r²SCAN": {"on_each_member's_sign": {"agree": 13, "disagree": 0}, "on_each_pair's_order": {"agree": 75, "disagree": 0, "too_close_to_tell": 3}, "mean_difference": 0.692, "mean_absolute_difference_as_percent_of_the_mean_size": 4.4, "mean_absolute_difference_in_changes_between_members_as_percent_of_their_mean_size": 2.9}}}, {"quantity": "the size of ⁷¹Ga's C_Q at the nearest metal to an H on metal at charge −1, in MHz", "methods_and_checks": ["Plane-wave PAW DFT in VASP 6.6.1, with the potentials In_d, Ga_d_GW, Zn, O and H, at 450 eV, in a periodic amorphous cell of about 72 metal atoms, made self-consistent at the one k-point (¼, ¼, ¼). Each run begins with a rough one in PBEsol, which in a charged cell gives a BRMIX warning, as it starts from neutral atoms. Every run is a single point at a structure that r²SCAN relaxed in our DFT code, in a cell that a learned potential had quenched. A defect's structure is a minimum from a search about one site. It needn't be the lowest there, nor its charge the stable one. The cell has one defect for about 100 O, and a uniform background cancels any charge. Its O are matched to the perfect film's by the least movement, which also names any vacant site, and a distance from the defect is from the nearest of that site and its H. r²SCAN and LAK are meta-GGAs, and HSE06 is a screened hybrid. A quadrupole coupling, as NMR sees it, is C_Q = eQV_zz/h, where V_zz is the largest principal value in size of the electric field gradient at the nucleus, with the atoms at rest and no spin. η is that tensor's asymmetry, from 0 to 1, and near 1 the sign of C_Q means little. Q is 2.85783 for ²H, −25.58 for ¹⁷O, 772 for ¹¹⁵In, 107 for ⁷¹Ga and 122 for ⁶⁷Zn, in mb (Pyykkö, Mol. Phys. 116, 1328, 2018), the last good to 8%. The cores are frozen, so their polarisation is left out. The atoms described are any H, any hydroxyl's O, the nearest metal to any H on metal and, where electrons are trapped, the nearby metal or pair of metals whose spheres gain most s electrons in r²SCAN. Beside an H, those must also match the metals that hold the electrons in our DFT code. If that leaves no O or no metal, the most changed one is added, which is that within 4 Å whose 1s level the defect moves most, up or down. In, Ga and Zn count as bonded to O within 2.65, 2.35 and 2.5 Å, and to H within 2.45, 2.2 and 2.25, and H to O within 1.3. Against PySCF's r²SCAN with all electrons in 11 small molecules, the gradients at In, Ga and Zn were on average 10 to 12% too small with the usual potentials, and 2 to 4% with semicore ones, which free the next s and p shells. With either they were about 4% too small at O, and 3% too large at H. In four cells of amorphous InGaZnO₄, semicore potentials raised In's by 10%, Ga's by 9% and Zn's by 4%. No value here is corrected for that. In five defects' cells with the usual potentials, a cutoff of 600 eV or four k-points moved an element's in r²SCAN by under 1% on average. No larger cell was tried, and no second code has repeated a film. Against seven measured couplings of Zn, Ga and O in crystalline oxides and hydroxides, r²SCAN's median miss was 20%, which misses our bar of 15%, LAK's 20% and HSE06's 18%. r²SCAN's were 20 to 26% too small at three Ga, 43% at the one Zn, and up to 17% too large at three O. With semicore potentials, which we tried afterwards, its median miss was 18%. We found none at In or H, or in a film."], "members": [{"member": "cell 1, site 125, Ga 27 (3 O and 1 H)", "note": "Its form is of a sort that usually isn't the lowest at this charge.", "r²SCAN": 23.6, "LAK": 23.2, "HSE06": 24.3}, {"member": "cell 2, site 117, Ga 28 (3 O and 1 H)", "note": "Its form is of a sort that usually isn't the lowest at this charge.", "r²SCAN": 32.3, "LAK": 32.3, "HSE06": 32.8}, {"member": "cell 2, site 87, Ga 37 (4 O and 1 H)", "note": "Its form is of a sort that usually isn't the lowest at this charge.", "r²SCAN": 39.0, "LAK": 39.2, "HSE06": 40.2}, {"member": "cell 5, site 109, Ga 43 (3 O and 1 H)", "note": "Its form is of a sort that usually isn't the lowest at this charge.", "r²SCAN": 46.4, "LAK": 46.4, "HSE06": 47.8}, {"member": "cell 5, site 151, Ga 25 (4 O and 1 H)", "note": "Its form is of a sort that usually isn't the lowest at this charge.", "r²SCAN": 7.3, "LAK": 7.2, "HSE06": 7.7}, {"member": "cell 5, site 98, Ga 32 (4 O and 1 H)", "note": "Its form is of a sort that usually isn't the lowest at this charge.", "r²SCAN": 22.4, "LAK": 22.6, "HSE06": 23.1}, {"member": "cell 6, site 159, Ga 43 (3 O and 1 H)", "note": "Its form is of a sort that usually isn't the lowest at this charge.", "r²SCAN": 25.8, "LAK": 25.7, "HSE06": 26.6}, {"member": "cell 6, site 162, Ga 31 (3 O and 1 H)", "note": "Its form is of a sort that usually isn't the lowest at this charge.", "r²SCAN": 7.9, "LAK": 7.9, "HSE06": 8.0}, {"member": "cell 6, site 94, Ga 35 (4 O and 1 H)", "note": "Its form is of a sort that usually isn't the lowest at this charge.", "r²SCAN": 29.6, "LAK": 29.9, "HSE06": 30.4}, {"member": "cell 8, site 141, Ga 33 (4 O and 1 H)", "note": "Its form is of a sort that usually isn't the lowest at this charge.", "r²SCAN": 22.2, "LAK": 22.5, "HSE06": 22.9}], "agreement": {"margin": 0.2, "all methods": {"on_each_member's_sign": {"agree": 10, "disagree": 0}, "on_each_pair's_order": {"agree": 44, "disagree": 0, "too_close_to_tell": 1}}, "LAK against r²SCAN": {"on_each_member's_sign": {"agree": 10, "disagree": 0}, "on_each_pair's_order": {"agree": 44, "disagree": 0, "too_close_to_tell": 1}, "mean_difference": 0.04, "mean_absolute_difference_as_percent_of_the_mean_size": 0.6, "mean_absolute_difference_in_changes_between_members_as_percent_of_their_mean_size": 1.7}, "HSE06 against r²SCAN": {"on_each_member's_sign": {"agree": 10, "disagree": 0}, "on_each_pair's_order": {"agree": 44, "disagree": 0, "too_close_to_tell": 1}, "mean_difference": 0.73, "mean_absolute_difference_as_percent_of_the_mean_size": 2.8, "mean_absolute_difference_in_changes_between_members_as_percent_of_their_mean_size": 3.0}}}, {"quantity": "the size of ⁶⁷Zn's C_Q at the most changed metal within 4 Å at charge +1, in MHz", "methods_and_checks": ["Plane-wave PAW DFT in VASP 6.6.1, with the potentials In_d, Ga_d_GW, Zn, O and H, at 450 eV, in a periodic amorphous cell of about 72 metal atoms, made self-consistent at the one k-point (¼, ¼, ¼). Each run begins with a rough one in PBEsol, which in a charged cell gives a BRMIX warning, as it starts from neutral atoms. Every run is a single point at a structure that r²SCAN relaxed in our DFT code, in a cell that a learned potential had quenched. A defect's structure is a minimum from a search about one site. It needn't be the lowest there, nor its charge the stable one. The cell has one defect for about 100 O, and a uniform background cancels any charge. Its O are matched to the perfect film's by the least movement, which also names any vacant site, and a distance from the defect is from the nearest of that site and its H. r²SCAN and LAK are meta-GGAs, and HSE06 is a screened hybrid. A quadrupole coupling, as NMR sees it, is C_Q = eQV_zz/h, where V_zz is the largest principal value in size of the electric field gradient at the nucleus, with the atoms at rest and no spin. η is that tensor's asymmetry, from 0 to 1, and near 1 the sign of C_Q means little. Q is 2.85783 for ²H, −25.58 for ¹⁷O, 772 for ¹¹⁵In, 107 for ⁷¹Ga and 122 for ⁶⁷Zn, in mb (Pyykkö, Mol. Phys. 116, 1328, 2018), the last good to 8%. The cores are frozen, so their polarisation is left out. The atoms described are any H, any hydroxyl's O, the nearest metal to any H on metal and, where electrons are trapped, the nearby metal or pair of metals whose spheres gain most s electrons in r²SCAN. Beside an H, those must also match the metals that hold the electrons in our DFT code. If that leaves no O or no metal, the most changed one is added, which is that within 4 Å whose 1s level the defect moves most, up or down. In, Ga and Zn count as bonded to O within 2.65, 2.35 and 2.5 Å, and to H within 2.45, 2.2 and 2.25, and H to O within 1.3. Against PySCF's r²SCAN with all electrons in 11 small molecules, the gradients at In, Ga and Zn were on average 10 to 12% too small with the usual potentials, and 2 to 4% with semicore ones, which free the next s and p shells. With either they were about 4% too small at O, and 3% too large at H. In four cells of amorphous InGaZnO₄, semicore potentials raised In's by 10%, Ga's by 9% and Zn's by 4%. No value here is corrected for that. In five defects' cells with the usual potentials, a cutoff of 600 eV or four k-points moved an element's in r²SCAN by under 1% on average. No larger cell was tried, and no second code has repeated a film. Against seven measured couplings of Zn, Ga and O in crystalline oxides and hydroxides, r²SCAN's median miss was 20%, which misses our bar of 15%, LAK's 20% and HSE06's 18%. r²SCAN's were 20 to 26% too small at three Ga, 43% at the one Zn, and up to 17% too large at three O. With semicore potentials, which we tried afterwards, its median miss was 18%. We found none at In or H, or in a film."], "members": [{"member": "cell 1, site 125, Zn 50 (4 O)", "r²SCAN": 28.5, "LAK": 29.1, "HSE06": 29.1}, {"member": "cell 2, site 101, Zn 51 (4 O)", "r²SCAN": 19.9, "LAK": 20.4, "HSE06": 20.2}, {"member": "cell 2, site 98, Zn 59 (4 O)", "r²SCAN": 29.5, "LAK": 29.9, "HSE06": 30.6}, {"member": "cell 3, site 140, Zn 57 (4 O)", "note": "Its form lies over another that a wider search found at its site.", "r²SCAN": 33.9, "LAK": 34.1, "HSE06": 35.6}, {"member": "cell 3, site 140, from a later search, Zn 57 (4 O)", "note": "Its form leaves a lasting rearrangement of the film.", "r²SCAN": 34.8, "LAK": 35.2, "HSE06": 35.4}, {"member": "cell 3, site 144, Zn 54 (4 O)", "r²SCAN": 26.1, "LAK": 26.4, "HSE06": 26.2}, {"member": "cell 3, site 79, Zn 56 (4 O)", "note": "Its form leaves a lasting rearrangement of the film.", "r²SCAN": 31.4, "LAK": 31.7, "HSE06": 33.0}, {"member": "cell 4, site 157, Zn 52 (4 O)", "r²SCAN": 28.7, "LAK": 29.4, "HSE06": 29.2}, {"member": "cell 4, site 95, Zn 56 (4 O)", "r²SCAN": 13.0, "LAK": 13.3, "HSE06": 13.3}, {"member": "cell 5, site 92, Zn 60 (4 O)", "note": "Its form leaves a lasting rearrangement of the film.", "r²SCAN": 28.1, "LAK": 28.5, "HSE06": 28.4}, {"member": "cell 6, site 162, Zn 57 (3 O)", "r²SCAN": 50.8, "LAK": 51.8, "HSE06": 51.3}, {"member": "cell 7, site 102, Zn 69 (4 O)", "r²SCAN": 21.4, "LAK": 21.6, "HSE06": 21.7}, {"member": "cell 7, site 77, Zn 50 (3 O)", "r²SCAN": 46.4, "LAK": 47.4, "HSE06": 46.9}, {"member": "cell 8, site 117, Zn 59 (3 O)", "note": "Its form lies over another that a wider search found at its site.", "r²SCAN": 48.3, "LAK": 49.1, "HSE06": 49.0}, {"member": "cell 8, site 117, from a later search, Zn 65 (4 O)", "note": "Its form leaves a lasting rearrangement of the film.", "r²SCAN": 24.2, "LAK": 24.5, "HSE06": 24.4}, {"member": "cell 8, site 141, Zn 59 (3 O)", "note": "Its form lies over another that a wider search found at its site.", "r²SCAN": 48.3, "LAK": 49.2, "HSE06": 49.0}], "agreement": {"margin": 0.2, "all methods": {"on_each_member's_sign": {"agree": 16, "disagree": 0}, "on_each_pair's_order": {"agree": 117, "disagree": 0, "too_close_to_tell": 3}}, "LAK against r²SCAN": {"on_each_member's_sign": {"agree": 16, "disagree": 0}, "on_each_pair's_order": {"agree": 118, "disagree": 0, "too_close_to_tell": 2}, "mean_difference": 0.519, "mean_absolute_difference_as_percent_of_the_mean_size": 1.6, "mean_absolute_difference_in_changes_between_members_as_percent_of_their_mean_size": 2.5}, "HSE06 against r²SCAN": {"on_each_member's_sign": {"agree": 16, "disagree": 0}, "on_each_pair's_order": {"agree": 117, "disagree": 0, "too_close_to_tell": 3}, "mean_difference": 0.625, "mean_absolute_difference_as_percent_of_the_mean_size": 1.9, "mean_absolute_difference_in_changes_between_members_as_percent_of_their_mean_size": 3.9}}}, {"quantity": "the size of ⁷¹Ga's C_Q at a metal with a share of the trapped electrons at charge −1 (with two electrons trapped on metals), in MHz", "methods_and_checks": ["Plane-wave PAW DFT in VASP 6.6.1, with the potentials In_d, Ga_d_GW, Zn, O and H, at 450 eV, in a periodic amorphous cell of about 72 metal atoms, made self-consistent at the one k-point (¼, ¼, ¼). Each run begins with a rough one in PBEsol, which in a charged cell gives a BRMIX warning, as it starts from neutral atoms. Every run is a single point at a structure that r²SCAN relaxed in our DFT code, in a cell that a learned potential had quenched. A defect's structure is a minimum from a search about one site. It needn't be the lowest there, nor its charge the stable one. The cell has one defect for about 100 O, and a uniform background cancels any charge. Its O are matched to the perfect film's by the least movement, which also names any vacant site, and a distance from the defect is from the nearest of that site and its H. r²SCAN and LAK are meta-GGAs, and HSE06 is a screened hybrid. A quadrupole coupling, as NMR sees it, is C_Q = eQV_zz/h, where V_zz is the largest principal value in size of the electric field gradient at the nucleus, with the atoms at rest and no spin. η is that tensor's asymmetry, from 0 to 1, and near 1 the sign of C_Q means little. Q is 2.85783 for ²H, −25.58 for ¹⁷O, 772 for ¹¹⁵In, 107 for ⁷¹Ga and 122 for ⁶⁷Zn, in mb (Pyykkö, Mol. Phys. 116, 1328, 2018), the last good to 8%. The cores are frozen, so their polarisation is left out. The atoms described are any H, any hydroxyl's O, the nearest metal to any H on metal and, where electrons are trapped, the nearby metal or pair of metals whose spheres gain most s electrons in r²SCAN. Beside an H, those must also match the metals that hold the electrons in our DFT code. If that leaves no O or no metal, the most changed one is added, which is that within 4 Å whose 1s level the defect moves most, up or down. In, Ga and Zn count as bonded to O within 2.65, 2.35 and 2.5 Å, and to H within 2.45, 2.2 and 2.25, and H to O within 1.3. Against PySCF's r²SCAN with all electrons in 11 small molecules, the gradients at In, Ga and Zn were on average 10 to 12% too small with the usual potentials, and 2 to 4% with semicore ones, which free the next s and p shells. With either they were about 4% too small at O, and 3% too large at H. In four cells of amorphous InGaZnO₄, semicore potentials raised In's by 10%, Ga's by 9% and Zn's by 4%. No value here is corrected for that. In five defects' cells with the usual potentials, a cutoff of 600 eV or four k-points moved an element's in r²SCAN by under 1% on average. No larger cell was tried, and no second code has repeated a film. Against seven measured couplings of Zn, Ga and O in crystalline oxides and hydroxides, r²SCAN's median miss was 20%, which misses our bar of 15%, LAK's 20% and HSE06's 18%. r²SCAN's were 20 to 26% too small at three Ga, 43% at the one Zn, and up to 17% too large at three O. With semicore potentials, which we tried afterwards, its median miss was 18%. We found none at In or H, or in a film."], "members": [{"member": "cell 3, site 140, Ga 34 (3 O)", "note": "Its form leaves a lasting rearrangement of the film. Its form is of a sort that in HSE06 is almost never as stable as charge +1, except in Ga-rich films with no In.", "r²SCAN": 25.8, "LAK": 26.5, "HSE06": 26.8}, {"member": "cell 3, site 140, Ga 40 (3 O)", "note": "Its form leaves a lasting rearrangement of the film. Its form is of a sort that in HSE06 is almost never as stable as charge +1, except in Ga-rich films with no In.", "r²SCAN": 29.7, "LAK": 30.8, "HSE06": 31.3}, {"member": "cell 4, site 124, Ga 24 (3 O)", "note": "Its form leaves a lasting rearrangement of the film. Its form is of a sort that in HSE06 is almost never as stable as charge +1, except in Ga-rich films with no In.", "r²SCAN": 15.8, "LAK": 16.5, "HSE06": 16.6}, {"member": "cell 4, site 93, Ga 37 (3 O)", "note": "Its form leaves a lasting rearrangement of the film. Its form is of a sort that in HSE06 is almost never as stable as charge +1, except in Ga-rich films with no In.", "r²SCAN": 35.0, "LAK": 35.7, "HSE06": 36.4}, {"member": "cell 5, site 92, Ga 34 (3 O)", "note": "Its form is of a sort that in HSE06 is almost never as stable as charge +1, except in Ga-rich films with no In.", "r²SCAN": 26.5, "LAK": 28.0, "HSE06": 27.8}, {"member": "cell 5, site 98, Ga 46 (3 O)", "note": "Its form leaves a lasting rearrangement of the film. Its form is of a sort that in HSE06 is almost never as stable as charge +1, except in Ga-rich films with no In.", "r²SCAN": 14.2, "LAK": 15.0, "HSE06": 15.2}, {"member": "cell 6, site 162, from a search of the whole cell, Ga 31 (3 O)", "note": "Its form leaves a lasting rearrangement of the film. Its form is of a sort that in HSE06 is almost never as stable as charge +1, except in Ga-rich films with no In.", "r²SCAN": 24.9, "LAK": 25.7, "HSE06": 26.1}, {"member": "cell 6, site 94, Ga 30 (3 O)", "note": "Its form is of a sort that in HSE06 is almost never as stable as charge +1, except in Ga-rich films with no In.", "r²SCAN": 30.7, "LAK": 32.3, "HSE06": 32.0}, {"member": "cell 8, site 117, Ga 36 (3 O)", "note": "Its form leaves a lasting rearrangement of the film. Its form is of a sort that in HSE06 is almost never as stable as charge +1, except in Ga-rich films with no In.", "r²SCAN": 12.1, "LAK": 12.8, "HSE06": 12.7}, {"member": "cell 8, site 141, Ga 39 (3 O)", "note": "Its form leaves a lasting rearrangement of the film. Its form is of a sort that in HSE06 is almost never as stable as charge +1, except in Ga-rich films with no In.", "r²SCAN": 12.4, "LAK": 12.5, "HSE06": 12.5}, {"member": "cell 8, site 75, Ga 28 (3 O)", "note": "Its form leaves a lasting rearrangement of the film. Its form is of a sort that in HSE06 is almost never as stable as charge +1, except in Ga-rich films with no In.", "r²SCAN": 17.6, "LAK": 18.3, "HSE06": 18.3}], "agreement": {"margin": 0.2, "all methods": {"on_each_member's_sign": {"agree": 11, "disagree": 0}, "on_each_pair's_order": {"agree": 54, "disagree": 1}}, "LAK against r²SCAN": {"on_each_member's_sign": {"agree": 11, "disagree": 0}, "on_each_pair's_order": {"agree": 54, "disagree": 1}, "mean_difference": 0.855, "mean_absolute_difference_as_percent_of_the_mean_size": 3.8, "mean_absolute_difference_in_changes_between_members_as_percent_of_their_mean_size": 4.6}, "HSE06 against r²SCAN": {"on_each_member's_sign": {"agree": 11, "disagree": 0}, "on_each_pair's_order": {"agree": 54, "disagree": 0, "too_close_to_tell": 1}, "mean_difference": 1.0, "mean_absolute_difference_as_percent_of_the_mean_size": 4.5, "mean_absolute_difference_in_changes_between_members_as_percent_of_their_mean_size": 5.2}}}, {"quantity": "the size of ¹¹⁵In's C_Q at the nearest metal to an H on metal at charge −1, in MHz", "methods_and_checks": ["Plane-wave PAW DFT in VASP 6.6.1, with the potentials In_d, Ga_d_GW, Zn, O and H, at 450 eV, in a periodic amorphous cell of about 72 metal atoms, made self-consistent at the one k-point (¼, ¼, ¼). Each run begins with a rough one in PBEsol, which in a charged cell gives a BRMIX warning, as it starts from neutral atoms. Every run is a single point at a structure that r²SCAN relaxed in our DFT code, in a cell that a learned potential had quenched. A defect's structure is a minimum from a search about one site. It needn't be the lowest there, nor its charge the stable one. The cell has one defect for about 100 O, and a uniform background cancels any charge. Its O are matched to the perfect film's by the least movement, which also names any vacant site, and a distance from the defect is from the nearest of that site and its H. r²SCAN and LAK are meta-GGAs, and HSE06 is a screened hybrid. A quadrupole coupling, as NMR sees it, is C_Q = eQV_zz/h, where V_zz is the largest principal value in size of the electric field gradient at the nucleus, with the atoms at rest and no spin. η is that tensor's asymmetry, from 0 to 1, and near 1 the sign of C_Q means little. Q is 2.85783 for ²H, −25.58 for ¹⁷O, 772 for ¹¹⁵In, 107 for ⁷¹Ga and 122 for ⁶⁷Zn, in mb (Pyykkö, Mol. Phys. 116, 1328, 2018), the last good to 8%. The cores are frozen, so their polarisation is left out. The atoms described are any H, any hydroxyl's O, the nearest metal to any H on metal and, where electrons are trapped, the nearby metal or pair of metals whose spheres gain most s electrons in r²SCAN. Beside an H, those must also match the metals that hold the electrons in our DFT code. If that leaves no O or no metal, the most changed one is added, which is that within 4 Å whose 1s level the defect moves most, up or down. In, Ga and Zn count as bonded to O within 2.65, 2.35 and 2.5 Å, and to H within 2.45, 2.2 and 2.25, and H to O within 1.3. Against PySCF's r²SCAN with all electrons in 11 small molecules, the gradients at In, Ga and Zn were on average 10 to 12% too small with the usual potentials, and 2 to 4% with semicore ones, which free the next s and p shells. With either they were about 4% too small at O, and 3% too large at H. In four cells of amorphous InGaZnO₄, semicore potentials raised In's by 10%, Ga's by 9% and Zn's by 4%. No value here is corrected for that. In five defects' cells with the usual potentials, a cutoff of 600 eV or four k-points moved an element's in r²SCAN by under 1% on average. No larger cell was tried, and no second code has repeated a film. Against seven measured couplings of Zn, Ga and O in crystalline oxides and hydroxides, r²SCAN's median miss was 20%, which misses our bar of 15%, LAK's 20% and HSE06's 18%. r²SCAN's were 20 to 26% too small at three Ga, 43% at the one Zn, and up to 17% too large at three O. With semicore potentials, which we tried afterwards, its median miss was 18%. We found none at In or H, or in a film."], "members": [{"member": "cell 3, site 144, In 19 (4 O and 1 H)", "note": "Its form is of a sort that usually isn't the lowest at this charge.", "r²SCAN": 454.0, "LAK": 443.0, "HSE06": 477.0}, {"member": "cell 3, site 79, In 1 (5 O and 1 H)", "note": "Its form leaves a lasting rearrangement of the film. Its form is of a sort that usually isn't the lowest at this charge.", "r²SCAN": 271.0, "LAK": 270.0, "HSE06": 284.0}, {"member": "cell 4, site 95, In 10 (4 O and 1 H)", "note": "Its form is of a sort that usually isn't the lowest at this charge.", "r²SCAN": 318.0, "LAK": 314.0, "HSE06": 334.0}, {"member": "cell 5, site 92, In 14 (5 O and 1 H)", "note": "Its form is of a sort that usually isn't the lowest at this charge.", "r²SCAN": 238.0, "LAK": 238.0, "HSE06": 252.0}, {"note": "Its form leaves a lasting rearrangement of the film. Its form is of a sort that usually isn't the lowest at this charge."}, {"member": "cell 7, site 163, In 3 (5 O and 1 H)", "note": "Its form is of a sort that usually isn't the lowest at this charge.", "r²SCAN": 253.0, "LAK": 254.0, "HSE06": 267.0}, {"member": "cell 7, site 77, In 6 (4 O and 1 H)", "note": "Its form leaves a lasting rearrangement of the film. Its form is of a sort that usually isn't the lowest at this charge.", "r²SCAN": 215.0, "LAK": 212.0, "HSE06": 224.0}, {"member": "cell 8, site 117, In 9 (4 O and 1 H)", "note": "Its form is of a sort that usually isn't the lowest at this charge.", "r²SCAN": 199.0, "LAK": 197.0, "HSE06": 209.0}, {"member": "cell 8, site 75, In 17 (5 O and 1 H)", "note": "Its form is of a sort that usually isn't the lowest at this charge.", "r²SCAN": 315.0, "HSE06": 332.0}, {"member": "cell 8, site 78, In 6 (5 O and 1 H)", "note": "Its form is of a sort that usually isn't the lowest at this charge.", "r²SCAN": 234.0, "LAK": 232.0, "HSE06": 245.0}]}, {"quantity": "the size of ⁶⁷Zn's C_Q at a metal with a share of the trapped electrons at charge −1 (with two electrons trapped on metals), in MHz", "methods_and_checks": ["Plane-wave PAW DFT in VASP 6.6.1, with the potentials In_d, Ga_d_GW, Zn, O and H, at 450 eV, in a periodic amorphous cell of about 72 metal atoms, made self-consistent at the one k-point (¼, ¼, ¼). Each run begins with a rough one in PBEsol, which in a charged cell gives a BRMIX warning, as it starts from neutral atoms. Every run is a single point at a structure that r²SCAN relaxed in our DFT code, in a cell that a learned potential had quenched. A defect's structure is a minimum from a search about one site. It needn't be the lowest there, nor its charge the stable one. The cell has one defect for about 100 O, and a uniform background cancels any charge. Its O are matched to the perfect film's by the least movement, which also names any vacant site, and a distance from the defect is from the nearest of that site and its H. r²SCAN and LAK are meta-GGAs, and HSE06 is a screened hybrid. A quadrupole coupling, as NMR sees it, is C_Q = eQV_zz/h, where V_zz is the largest principal value in size of the electric field gradient at the nucleus, with the atoms at rest and no spin. η is that tensor's asymmetry, from 0 to 1, and near 1 the sign of C_Q means little. Q is 2.85783 for ²H, −25.58 for ¹⁷O, 772 for ¹¹⁵In, 107 for ⁷¹Ga and 122 for ⁶⁷Zn, in mb (Pyykkö, Mol. Phys. 116, 1328, 2018), the last good to 8%. The cores are frozen, so their polarisation is left out. The atoms described are any H, any hydroxyl's O, the nearest metal to any H on metal and, where electrons are trapped, the nearby metal or pair of metals whose spheres gain most s electrons in r²SCAN. Beside an H, those must also match the metals that hold the electrons in our DFT code. If that leaves no O or no metal, the most changed one is added, which is that within 4 Å whose 1s level the defect moves most, up or down. In, Ga and Zn count as bonded to O within 2.65, 2.35 and 2.5 Å, and to H within 2.45, 2.2 and 2.25, and H to O within 1.3. Against PySCF's r²SCAN with all electrons in 11 small molecules, the gradients at In, Ga and Zn were on average 10 to 12% too small with the usual potentials, and 2 to 4% with semicore ones, which free the next s and p shells. With either they were about 4% too small at O, and 3% too large at H. In four cells of amorphous InGaZnO₄, semicore potentials raised In's by 10%, Ga's by 9% and Zn's by 4%. No value here is corrected for that. In five defects' cells with the usual potentials, a cutoff of 600 eV or four k-points moved an element's in r²SCAN by under 1% on average. No larger cell was tried, and no second code has repeated a film. Against seven measured couplings of Zn, Ga and O in crystalline oxides and hydroxides, r²SCAN's median miss was 20%, which misses our bar of 15%, LAK's 20% and HSE06's 18%. r²SCAN's were 20 to 26% too small at three Ga, 43% at the one Zn, and up to 17% too large at three O. With semicore potentials, which we tried afterwards, its median miss was 18%. We found none at In or H, or in a film."], "members": [{"member": "cell 4, site 157, Zn 68 (3 O)", "note": "Its form is shallow in r²SCAN, and may ionise in a larger cell. Its form leaves a lasting rearrangement of the film. Its form is of a sort that in HSE06 is almost never as stable as charge +1, except in Ga-rich films with no In.", "r²SCAN": 20.2, "LAK": 20.5, "HSE06": 20.8}, {"member": "cell 6, site 159, Zn 54 (3 O)", "note": "Its form leaves a lasting rearrangement of the film. Its form is of a sort that in HSE06 is almost never as stable as charge +1, except in Ga-rich films with no In.", "r²SCAN": 11.6, "LAK": 10.7, "HSE06": 11.0}, {"member": "cell 6, site 162, from a search of the whole cell, Zn 53 (3 O)", "note": "Its form leaves a lasting rearrangement of the film. Its form is of a sort that in HSE06 is almost never as stable as charge +1, except in Ga-rich films with no In.", "r²SCAN": 29.3, "LAK": 30.1, "HSE06": 31.1}, {"member": "cell 6, site 94, Zn 50 (3 O)", "note": "Its form is of a sort that in HSE06 is almost never as stable as charge +1, except in Ga-rich films with no In.", "r²SCAN": 21.4, "LAK": 22.0, "HSE06": 22.1}, {"member": "cell 8, site 141, Zn 68 (2 O)", "note": "Its form leaves a lasting rearrangement of the film. Its form is of a sort that in HSE06 is almost never as stable as charge +1, except in Ga-rich films with no In.", "r²SCAN": 41.4, "LAK": 42.4, "HSE06": 42.3}], "agreement": {"margin": 0.2, "all methods": {"on_each_member's_sign": {"agree": 5, "disagree": 0}, "on_each_pair's_order": {"agree": 10, "disagree": 0}}, "LAK against r²SCAN": {"on_each_member's_sign": {"agree": 5, "disagree": 0}, "on_each_pair's_order": {"agree": 10, "disagree": 0}, "mean_difference": 0.36, "mean_absolute_difference_as_percent_of_the_mean_size": 2.9, "mean_absolute_difference_in_changes_between_members_as_percent_of_their_mean_size": 6.3}, "HSE06 against r²SCAN": {"on_each_member's_sign": {"agree": 5, "disagree": 0}, "on_each_pair's_order": {"agree": 10, "disagree": 0}, "mean_difference": 0.68, "mean_absolute_difference_as_percent_of_the_mean_size": 3.7, "mean_absolute_difference_in_changes_between_members_as_percent_of_their_mean_size": 7.4}}}]}